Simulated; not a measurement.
{"material": "Br in Ru at 500 K", "family": "solutes at the grain boundaries of liners, plugs and other chip metals", "design": {"metal": "Ru", "solute": "Br", "kelvin": 500}, "subject": "A solute's segregation to high-angle grain boundaries of a metal", "method": "The DFT code: r²SCAN with PAW at 420 eV and Gaussian smearing of 0.2 eV, extrapolated to none, with spin where the host is Co, and a starting spin on solutes that may keep one. One solute lies in a crystal of 96 to 128 atoms, or at one of three high-angle boundaries in a periodic bicrystal of 80 to 112. The learned potential PET-OMat (or PET-MAD, for Ti, and for O and F in Co, Mo and W) picks up to four sites at each, and DFT relaxes them. The boundaries' widths, the harmonic vibrations and the thermal expansion come from such a potential. White and Coghlan's isotherm combines the sites. Each energy is corrected, from DFT's stress, for the strain that the cell would release if the grain could swell or the boundary widen. The boundary's stiffness is the potential's.", "check_against_measurements": {"summary": "No usable free energy of one solute was found measured in any of these metals, so the checks are on others. On fourteen pairs in Cu, Ni, Al, Pt and Nb, the change between two solutes was 0.28 eV off, against 0.46 for predicting no change, and on ten in Fe it was 0.55 against 0.35, mostly since P and S were 1.1 and 0.7 eV too strong, with nearly every large change in the right direction. The measured values were about 0.6 of ours, so the error grows with the strength. Four pairs in hcp metals were checked, which is too few for a verdict. Ca and Y in Mg (−0.37 and −0.25 eV) were near the −0.32 and −0.27 that we derived from single boundaries' profiles (Mouhib 2024, whose own value from the peak is about −0.16, and Robson 2016). Co and Cr in Zr were too strong by 1.2 and 0.5 eV, against tracer diffusion's −0.07 and 0 (Corvalán Moya 2007), and the cause is unchecked. In an as-grown Ru film, which needn't be at equilibrium, one impurity that segregates in our calculation wasn't enriched at the boundaries (Wang and co-workers). Nothing checks the deepest site or the added volume, and the clean boundaries' energies, which the reports print, failed a check against hot metals, by threefold in W and Mo.", "properties": {"free energy of segregation to the boundaries": {"bar": "unchecked", "least_change_taken_as_resolved": "0.7 eV"}}, "failed": {"a clean boundary's energy": "an error in a change of 0.60 in the logarithm, against a bar of 0.30 and 0.50 for predicting no change"}}, "limits": "Three ordered boundaries stand for a polycrystal's. The sites fill independently, so solutes neither attract nor repel one another, beyond their own images 5 to 10 Å away. Whether the solute would dissolve or precipitate isn't tested. A site is set aside if the boundary rebuilds around it and stays so without the solute. In the small cell one grain can slide about 1 Å towards a solute. Such sites are kept, and their number is rough. A solute with no preference comes out near −0.05 eV, since the sites that are counted can make several monolayers. The boundaries in Ti, hcp Co and Au include twins or other boundaries of low energy, since some that are more general rebuild in the potential. r²SCAN in the DFT code gives hcp Co a fault of −75 mJ/m², against a measured 27 (Korner 1983), and magnetises Pd, which is held nonmagnetic here. The causes are unchecked. A solute with spin starts from one state in each cell, and no lower one is sought. In test cells of non-magnetic metals, of which only Cu's had a grain boundary, other starts lowered none by more than 0.13 eV, except Co in Au (0.7 eV). At the twist boundaries of Ti and hcp Co, the k-mesh lacks some of the cell's symmetry along its long axis, which the DFT code may warn of. The effect wasn't measured.", "values": [{"property": "volume that one dissolved atom adds", "value": 5.021, "unit": "Å³"}, {"property": "free energy of segregation to the boundaries", "value": -1.659, "unit": "eV"}, {"property": "segregation energy at the deepest site that was calculated", "value": -1.923, "unit": "eV"}], "free_energy_of_segregation_eV_by_kelvin": {"400": -1.679, "500": -1.659, "600": -1.639, "700": -1.618, "800": -1.597, "900": -1.576}, "report": "Ru is hcp here, with a = 2.704 Å, c = 4.262 Å and a bulk modulus of 339 GPa.\nIn the grain, Br (in place of one Ru, 12 neighbours at 2.70–2.78 Å and the next at 3.77) changes the volume by +5.02 Å³, or +37% of one Ru atom's. The learned potential PET-OMat relaxed that cell, and r²SCAN relaxed it further.\nThe energy to move one Br from the grain to each site, without vibrations, so that a negative one attracts it. The learned potential PET-OMat picked and first relaxed these sites, and r²SCAN in the DFT code relaxed them further wherever its forces asked for that. A site's number names a place in that clean boundary, and is the same for every solute in this metal. Its count can take in other sites that are nearly alike.\n  Σ7(21-30) tilt, clean 1.90 J/m² at 0 K:\n    -1.92 eV, counted as 6.6 sites/nm² (in place of one Ru, 0.4 Å from site 2, 10 neighbours at 2.51–3.13 Å and the next at 3.33)\n    -1.78 eV, counted as 6.6 sites/nm² (in place of one Ru, 0.2 Å from site 3, 11 neighbours at 2.42–3.18 Å and the next at 3.48)\n  (11-22) twin, clean 0.77 J/m² at 0 K:\n    -0.88 eV, counted as 16.9 sites/nm² (in place of one Ru, 0.3 Å from site 1, with like sites only 2.50 Å apart, 11 neighbours at 2.45–3.00 Å and the next at 3.41)\n    -0.74 eV, counted as 8.5 sites/nm² (in place of one Ru, 0.4 Å from site 3, with like sites only 2.65 Å apart, 12 neighbours at 2.50–3.04 Å and the next at 3.48)\n  Σ7(0001) twist, clean 1.19 J/m² at 0 K:\n    -1.66 eV, counted as 4.5 sites/nm² (in place of one Ru, with the grains slid, 10 neighbours at 2.51–2.88 Å and the next at 3.58)\nTo the three boundaries together, at 500 K and a quarter of a monolayer, the free energy of segregation is -1.66 eV. It would be -1.69 without the vibrations and thermal expansion, which are the learned potential's, on the structures that it relaxed.", "cells": [{"cell": "clean grain", "k_mesh": [5, 5, 5], "energy_eV": -565507.420461315, "stress_GPa": [[-0.1759, 0.0, -0.0], [0.0, -0.1759, -0.0], [-0.0, -0.0, -0.1115]], "total_site_moment_bohr_magnetons": 0.0, "start_made_by": "the ideal lattice", "start_angstrom": {"symbols": ["Ru", "Ru", "Ru", "Ru", "Ru", "Ru", "Ru", "Ru", "Ru", "Ru", "Ru", "Ru", "Ru", "Ru", "Ru", "Ru", "Ru", "Ru", "Ru", "Ru", "Ru", "Ru", "Ru", "Ru", "Ru", "Ru", "Ru", "Ru", "Ru", "Ru", "Ru", "Ru", "Ru", "Ru", "Ru", "Ru", "Ru", "Ru", "Ru", "Ru", "Ru", "Ru", "Ru", "Ru", "Ru", "Ru", "Ru", "Ru", "Ru", "Ru", "Ru", "Ru", "Ru", "Ru", "Ru", "Ru", "Ru", "Ru", "Ru", "Ru", "Ru", "Ru", "Ru", "Ru", "Ru", "Ru", "Ru", "Ru", "Ru", "Ru", "Ru", "Ru", "Ru", "Ru", "Ru", "Ru", "Ru", "Ru", "Ru", "Ru", "Ru", "Ru", "Ru", "Ru", "Ru", "Ru", "Ru", "Ru", "Ru", "Ru", "Ru", "Ru", "Ru", "Ru", "Ru", "Ru"], "cell": [[10.8148, 0.0, 0.0], [-5.4074, 9.365892, 0.0], [0.0, 0.0, 12.7848]], "positions": [[0.0, 0.0, 0.0], [0.0, 1.560982, 2.1308], [0.0, 0.0, 4.2616], [0.0, 1.560982, 6.3924], [0.0, 0.0, 8.5232], [0.0, 1.560982, 10.654], [-1.35185, 2.341473, 0.0], [-1.35185, 3.902455, 2.1308], [-1.35185, 2.341473, 4.2616], [-1.35185, 3.902455, 6.3924], [-1.35185, 2.341473, 8.5232], [-1.35185, 3.902455, 10.654], [-2.7037, 4.682946, 0.0], [-2.7037, 6.243928, 2.1308], [-2.7037, 4.682946, 4.2616], [-2.7037, 6.243928, 6.3924], [-2.7037, 4.682946, 8.5232], [-2.7037, 6.243928, 10.654], [-4.05555, 7.024419, 0.0], [-4.05555, 8.585401, 2.1308], [-4.05555, 7.024419, 4.2616], [-4.05555, 8.585401, 6.3924], [-4.05555, 7.024419, 8.5232], [-4.05555, 8.585401, 10.654], [2.7037, 0.0, 0.0], [2.7037, 1.560982, 2.1308], [2.7037, 0.0, 4.2616], [2.7037, 1.560982, 6.3924], [2.7037, 0.0, 8.5232], [2.7037, 1.560982, 10.654], [1.35185, 2.341473, 0.0], [1.35185, 3.902455, 2.1308], [1.35185, 2.341473, 4.2616], [1.35185, 3.902455, 6.3924], [1.35185, 2.341473, 8.5232], [1.35185, 3.902455, 10.654], [0.0, 4.682946, 0.0], [0.0, 6.243928, 2.1308], [0.0, 4.682946, 4.2616], [0.0, 6.243928, 6.3924], [0.0, 4.682946, 8.5232], [0.0, 6.243928, 10.654], [-1.35185, 7.024419, 0.0], [-1.35185, 8.585401, 2.1308], [-1.35185, 7.024419, 4.2616], [-1.35185, 8.585401, 6.3924], [-1.35185, 7.024419, 8.5232], [-1.35185, 8.585401, 10.654], [5.4074, 0.0, 0.0], [5.4074, 1.560982, 2.1308], [5.4074, 0.0, 4.2616], [5.4074, 1.560982, 6.3924], [5.4074, 0.0, 8.5232], [5.4074, 1.560982, 10.654], [4.05555, 2.341473, 0.0], [4.05555, 3.902455, 2.1308], [4.05555, 2.341473, 4.2616], [4.05555, 3.902455, 6.3924], [4.05555, 2.341473, 8.5232], [4.05555, 3.902455, 10.654], [2.7037, 4.682946, 0.0], [2.7037, 6.243928, 2.1308], [2.7037, 4.682946, 4.2616], [2.7037, 6.243928, 6.3924], [2.7037, 4.682946, 8.5232], [2.7037, 6.243928, 10.654], [1.35185, 7.024419, 0.0], [1.35185, 8.585401, 2.1308], [1.35185, 7.024419, 4.2616], [1.35185, 8.585401, 6.3924], [1.35185, 7.024419, 8.5232], [1.35185, 8.585401, 10.654], [8.1111, 0.0, 0.0], [8.1111, 1.560982, 2.1308], [8.1111, 0.0, 4.2616], [8.1111, 1.560982, 6.3924], [8.1111, 0.0, 8.5232], [8.1111, 1.560982, 10.654], [6.75925, 2.341473, 0.0], [6.75925, 3.902455, 2.1308], [6.75925, 2.341473, 4.2616], [6.75925, 3.902455, 6.3924], [6.75925, 2.341473, 8.5232], [6.75925, 3.902455, 10.654], [5.4074, 4.682946, 0.0], [5.4074, 6.243928, 2.1308], [5.4074, 4.682946, 4.2616], [5.4074, 6.243928, 6.3924], [5.4074, 4.682946, 8.5232], [5.4074, 6.243928, 10.654], [4.05555, 7.024419, 0.0], [4.05555, 8.585401, 2.1308], [4.05555, 7.024419, 4.2616], [4.05555, 8.585401, 6.3924], [4.05555, 7.024419, 8.5232], [4.05555, 8.585401, 10.654]]}, "relaxed_by_dft_angstrom": {"symbols": ["Ru", "Ru", "Ru", "Ru", "Ru", "Ru", "Ru", "Ru", "Ru", "Ru", "Ru", "Ru", "Ru", "Ru", "Ru", "Ru", "Ru", "Ru", "Ru", "Ru", "Ru", "Ru", "Ru", "Ru", "Ru", "Ru", "Ru", "Ru", "Ru", "Ru", "Ru", "Ru", "Ru", "Ru", "Ru", "Ru", "Ru", "Ru", "Ru", "Ru", "Ru", "Ru", "Ru", "Ru", "Ru", "Ru", "Ru", "Ru", "Ru", "Ru", "Ru", "Ru", "Ru", "Ru", "Ru", "Ru", "Ru", "Ru", "Ru", "Ru", "Ru", "Ru", "Ru", "Ru", "Ru", "Ru", "Ru", "Ru", "Ru", "Ru", "Ru", "Ru", "Ru", "Ru", "Ru", "Ru", "Ru", "Ru", "Ru", "Ru", "Ru", "Ru", "Ru", "Ru", "Ru", "Ru", "Ru", "Ru", "Ru", "Ru", "Ru", "Ru", "Ru", "Ru", "Ru", "Ru"], "cell": [[10.8148, 0.0, 0.0], [-5.4074, 9.365892, 0.0], [0.0, 0.0, 12.7848]], "positions": [[-0.0, -0.0, -0.0], [0.0, 1.560982, 2.1308], [-0.0, -0.0, 4.2616], [0.0, 1.560982, 6.3924], [-0.0, -0.0, 8.5232], [0.0, 1.560982, 10.654], [-1.35185, 2.341473, -0.0], [-1.35185, 3.902455, 2.1308], [-1.35185, 2.341473, 4.2616], [-1.35185, 3.902455, 6.3924], [-1.35185, 2.341473, 8.5232], [-1.35185, 3.902455, 10.654], [-2.7037, 4.682946, -0.0], [-2.7037, 6.243928, 2.1308], [-2.7037, 4.682946, 4.2616], [-2.7037, 6.243928, 6.3924], [-2.7037, 4.682946, 8.5232], [-2.7037, 6.243928, 10.654], [-4.05555, 7.024419, -0.0], [-4.05555, 8.585401, 2.1308], [-4.05555, 7.024419, 4.2616], [-4.05555, 8.585401, 6.3924], [-4.05555, 7.024419, 8.5232], [-4.05555, 8.585401, 10.654], [2.7037, -0.0, -0.0], [2.7037, 1.560982, 2.1308], [2.7037, -0.0, 4.2616], [2.7037, 1.560982, 6.3924], [2.7037, -0.0, 8.5232], [2.7037, 1.560982, 10.654], [1.35185, 2.341473, -0.0], [1.35185, 3.902455, 2.1308], [1.35185, 2.341473, 4.2616], [1.35185, 3.902455, 6.3924], [1.35185, 2.341473, 8.5232], [1.35185, 3.902455, 10.654], [-0.0, 4.682946, -0.0], [0.0, 6.243928, 2.1308], [-0.0, 4.682946, 4.2616], [0.0, 6.243928, 6.3924], [-0.0, 4.682946, 8.5232], [0.0, 6.243928, 10.654], [-1.35185, 7.024419, -0.0], [-1.35185, 8.585401, 2.1308], [-1.35185, 7.024419, 4.2616], [-1.35185, 8.585401, 6.3924], [-1.35185, 7.024419, 8.5232], [-1.35185, 8.585401, 10.654], [5.4074, -0.0, -0.0], [5.4074, 1.560982, 2.1308], [5.4074, -0.0, 4.2616], [5.4074, 1.560982, 6.3924], [5.4074, -0.0, 8.5232], [5.4074, 1.560982, 10.654], [4.05555, 2.341473, -0.0], [4.05555, 3.902455, 2.1308], [4.05555, 2.341473, 4.2616], [4.05555, 3.902455, 6.3924], [4.05555, 2.341473, 8.5232], [4.05555, 3.902455, 10.654], [2.7037, 4.682946, -0.0], [2.7037, 6.243928, 2.1308], [2.7037, 4.682946, 4.2616], [2.7037, 6.243928, 6.3924], [2.7037, 4.682946, 8.5232], [2.7037, 6.243928, 10.654], [1.35185, 7.024419, -0.0], [1.35185, 8.585401, 2.1308], [1.35185, 7.024419, 4.2616], [1.35185, 8.585401, 6.3924], [1.35185, 7.024419, 8.5232], [1.35185, 8.585401, 10.654], [8.1111, -0.0, -0.0], [8.1111, 1.560982, 2.1308], [8.1111, -0.0, 4.2616], [8.1111, 1.560982, 6.3924], [8.1111, -0.0, 8.5232], [8.1111, 1.560982, 10.654], [6.75925, 2.341473, -0.0], [6.75925, 3.902455, 2.1308], [6.75925, 2.341473, 4.2616], [6.75925, 3.902455, 6.3924], [6.75925, 2.341473, 8.5232], [6.75925, 3.902455, 10.654], [5.4074, 4.682946, -0.0], [5.4074, 6.243928, 2.1308], [5.4074, 4.682946, 4.2616], [5.4074, 6.243928, 6.3924], [5.4074, 4.682946, 8.5232], [5.4074, 6.243928, 10.654], [4.05555, 7.024419, -0.0], [4.05555, 8.585401, 2.1308], [4.05555, 7.024419, 4.2616], [4.05555, 8.585401, 6.3924], [4.05555, 7.024419, 8.5232], [4.05555, 8.585401, 10.654]]}}, {"cell": "grain with one Br", "site": "in place of one Ru, 12 neighbours at 2.70–2.78 Å and the next at 3.77", "energy_from_the_grain_eV": 0.0, "k_mesh": [5, 5, 5], "energy_eV": -562405.2049093955, "stress_GPa": [[-1.3616, 0.0, -0.0], [0.0, -1.3616, -0.0], [-0.0, -0.0, -1.6822]], "total_site_moment_bohr_magnetons": 0.0, "start_made_by": "relaxation in the learned potential PET-OMat", "start_angstrom": {"symbols": ["Br", "Ru", "Ru", "Ru", "Ru", "Ru", "Ru", "Ru", "Ru", "Ru", "Ru", "Ru", "Ru", "Ru", "Ru", "Ru", "Ru", "Ru", "Ru", "Ru", "Ru", "Ru", "Ru", "Ru", "Ru", "Ru", "Ru", "Ru", "Ru", "Ru", "Ru", "Ru", "Ru", "Ru", "Ru", "Ru", "Ru", "Ru", "Ru", "Ru", "Ru", "Ru", "Ru", "Ru", "Ru", "Ru", "Ru", "Ru", "Ru", "Ru", "Ru", "Ru", "Ru", "Ru", "Ru", "Ru", "Ru", "Ru", "Ru", "Ru", "Ru", "Ru", "Ru", "Ru", "Ru", "Ru", "Ru", "Ru", "Ru", "Ru", "Ru", "Ru", "Ru", "Ru", "Ru", "Ru", "Ru", "Ru", "Ru", "Ru", "Ru", "Ru", "Ru", "Ru", "Ru", "Ru", "Ru", "Ru", "Ru", "Ru", "Ru", "Ru", "Ru", "Ru", "Ru", "Ru"], "cell": [[10.8148, 0.0, 0.0], [-5.4074, 9.365892, 0.0], [0.0, 0.0, 12.7848]], "positions": [[0.000944, 0.003896, 0.004883], [0.000944, 1.597285, 2.189258], [0.000944, 0.003896, 4.264976], [0.000944, 1.563276, 6.397283], [0.000944, 0.003896, 8.529591], [0.000944, 1.597285, 10.605308], [-1.386729, 2.405864, 0.004883], [-1.352785, 3.913205, 2.149773], [-1.3559, 2.348661, 4.275445], [-1.351475, 3.90802, 6.397283], [-1.3559, 2.348661, 8.519121], [-1.352785, 3.913205, 10.644794], [-2.693854, 4.691982, 0.004883], [-2.69776, 6.24277, 2.149773], [-2.703648, 4.686327, 4.271444], [-2.701596, 6.246497, 6.397283], [-2.703648, 4.686327, 8.523123], [-2.69776, 6.24277, 10.644794], [-4.020128, 6.967044, 0.004883], [-4.026541, 8.573094, 2.189258], [-4.054252, 7.022344, 4.275445], [-4.055994, 8.590099, 6.397283], [-4.054252, 7.022344, 8.519121], [-4.026541, 8.573094, 10.605308], [2.774946, 0.004673, 0.004883], [2.69987, 1.562122, 2.13167], [2.709992, 0.006575, 4.275445], [2.705377, 1.565301, 6.397283], [2.709992, 0.006575, 8.519121], [2.69987, 1.562122, 10.662897], [1.388618, 2.405864, 0.004883], [1.354674, 3.913205, 2.149773], [1.357788, 2.348661, 4.275445], [1.353364, 3.90802, 6.397283], [1.357788, 2.348661, 8.519121], [1.354674, 3.913205, 10.644794], [0.000944, 4.682948, 0.004883], [0.000944, 6.247824, 2.135007], [0.000944, 4.69162, 4.269995], [0.000944, 6.247824, 6.397283], [0.000944, 4.69162, 8.524572], [0.000944, 6.247824, 10.65956], [-1.354279, 7.030263, 0.004883], [-1.344031, 8.587498, 2.149773], [-1.346768, 7.025926, 4.269995], [-1.349176, 8.588956, 6.397283], [-1.346768, 7.025926, 8.524572], [-1.344031, 8.587498, 10.644794], [5.408344, -0.006383, 0.004883], [5.408344, 1.566302, 2.141297], [5.408344, 0.004927, 4.271444], [5.408344, 1.567649, 6.397283], [5.408344, 0.004927, 8.523123], [5.408344, 1.566302, 10.653269], [4.059558, 2.347138, 0.004883], [4.057727, 3.90564, 2.141297], [4.054469, 2.3442, 4.266891], [4.058893, 3.904966, 6.397283], [4.054469, 2.3442, 8.527675], [4.057727, 3.90564, 10.653269], [2.695742, 4.691982, 0.004883], [2.699649, 6.24277, 2.149773], [2.705536, 4.686327, 4.271444], [2.703484, 6.246497, 6.397283], [2.705536, 4.686327, 8.523123], [2.699649, 6.24277, 10.644794], [1.356167, 7.030263, 0.004883], [1.345919, 8.587498, 2.149773], [1.348656, 7.025926, 4.269995], [1.351064, 8.588956, 6.397283], [1.348656, 7.025926, 8.524572], [1.345919, 8.587498, 10.644794], [8.041742, 0.004673, 0.004883], [8.116818, 1.562122, 2.13167], [8.106696, 0.006575, 4.275445], [8.111312, 1.565301, 6.397283], [8.106696, 0.006575, 8.519121], [8.116818, 1.562122, 10.662897], [6.75713, 2.347138, 0.004883], [6.758961, 3.90564, 2.141297], [6.762219, 2.3442, 4.266891], [6.757795, 3.904966, 6.397283], [6.762219, 2.3442, 8.527675], [6.758961, 3.90564, 10.653269], [5.408344, 4.683305, 0.004883], [5.408344, 6.253337, 2.13167], [5.408344, 4.689181, 4.266891], [5.408344, 6.246979, 6.397283], [5.408344, 4.689181, 8.527675], [5.408344, 6.253337, 10.662897], [4.022016, 6.967044, 0.004883], [4.02843, 8.573094, 2.189258], [4.05614, 7.022344, 4.275445], [4.057882, 8.590099, 6.397283], [4.05614, 7.022344, 8.519121], [4.02843, 8.573094, 10.605308]]}, "relaxed_by_dft_angstrom": {"symbols": ["Br", "Ru", "Ru", "Ru", "Ru", "Ru", "Ru", "Ru", "Ru", "Ru", "Ru", "Ru", "Ru", "Ru", "Ru", "Ru", "Ru", "Ru", "Ru", "Ru", "Ru", "Ru", "Ru", "Ru", "Ru", "Ru", "Ru", "Ru", "Ru", "Ru", "Ru", "Ru", "Ru", "Ru", "Ru", "Ru", "Ru", "Ru", "Ru", "Ru", "Ru", "Ru", "Ru", "Ru", "Ru", "Ru", "Ru", "Ru", "Ru", "Ru", "Ru", "Ru", "Ru", "Ru", "Ru", "Ru", "Ru", "Ru", "Ru", "Ru", "Ru", "Ru", "Ru", "Ru", "Ru", "Ru", "Ru", "Ru", "Ru", "Ru", "Ru", "Ru", "Ru", "Ru", "Ru", "Ru", "Ru", "Ru", "Ru", "Ru", "Ru", "Ru", "Ru", "Ru", "Ru", "Ru", "Ru", "Ru", "Ru", "Ru", "Ru", "Ru", "Ru", "Ru", "Ru", "Ru"], "cell": [[10.8148, 0.0, 0.0], [-5.4074, 9.365892, 0.0], [0.0, 0.0, 12.7848]], "positions": [[0.000944, 0.003896, 0.004883], [0.000944, 1.599959, 2.185703], [0.000944, 0.003896, 4.262639], [0.000944, 1.565942, 6.397283], [0.000944, 0.003896, 8.531927], [0.000944, 1.599959, 10.608863], [-1.393288, 2.406537, 0.004883], [-1.353696, 3.910046, 2.146801], [-1.357146, 2.349551, 4.275213], [-1.352006, 3.910101, 6.397283], [-1.357146, 2.349551, 8.519353], [-1.353696, 3.910046, 10.647766], [-2.69696, 4.690189, 0.004883], [-2.700951, 6.24356, 2.146801], [-2.704155, 4.686035, 4.273015], [-2.700058, 6.244997, 6.397283], [-2.704155, 4.686035, 8.521552], [-2.700951, 6.24356, 10.647766], [-4.022824, 6.961028, 0.004883], [-4.024225, 8.571757, 2.185703], [-4.054104, 7.02082, 4.275213], [-4.053685, 8.588765, 6.397283], [-4.054104, 7.02082, 8.519353], [-4.024225, 8.571757, 10.608863], [2.778807, 0.010016, 0.004883], [2.697841, 1.56095, 2.135134], [2.711386, 0.00721, 4.275213], [2.70471, 1.564917, 6.397283], [2.711386, 0.00721, 8.519353], [2.697841, 1.56095, 10.659432], [1.395176, 2.406537, 0.004883], [1.355585, 3.910046, 2.146801], [1.359035, 2.349551, 4.275213], [1.353894, 3.910101, 6.397283], [1.359035, 2.349551, 8.519353], [1.355585, 3.910046, 10.647766], [0.000944, 4.67985, 0.004883], [0.000944, 6.247824, 2.138065], [0.000944, 4.688425, 4.267737], [0.000944, 6.247824, 6.397283], [0.000944, 4.688425, 8.526829], [0.000944, 6.247824, 10.656502], [-1.356961, 7.031811, 0.004883], [-1.346311, 8.589866, 2.146801], [-1.349535, 7.027524, 4.267737], [-1.347108, 8.588375, 6.397283], [-1.349535, 7.027524, 8.526829], [-1.346311, 8.589866, 10.647766], [5.408344, -0.002797, 0.004883], [5.408344, 1.566774, 2.14188], [5.408344, 0.005512, 4.273015], [5.408344, 1.568046, 6.397283], [5.408344, 0.005512, 8.521552], [5.408344, 1.566774, 10.652687], [4.055247, 2.344649, 0.004883], [4.058136, 3.905404, 2.14188], [4.053587, 2.343691, 4.26831], [4.059237, 3.904768, 6.397283], [4.053587, 2.343691, 8.526257], [4.058136, 3.905404, 10.652687], [2.698848, 4.690189, 0.004883], [2.702839, 6.24356, 2.146801], [2.706043, 4.686035, 4.273015], [2.701946, 6.244997, 6.397283], [2.706043, 4.686035, 8.521552], [2.702839, 6.24356, 10.647766], [1.35885, 7.031811, 0.004883], [1.348199, 8.589866, 2.146801], [1.351423, 7.027524, 4.267737], [1.348997, 8.588375, 6.397283], [1.351423, 7.027524, 8.526829], [1.348199, 8.589866, 10.647766], [8.037881, 0.010016, 0.004883], [8.118847, 1.56095, 2.135134], [8.105302, 0.00721, 4.275213], [8.111978, 1.564917, 6.397283], [8.105302, 0.00721, 8.519353], [8.118847, 1.56095, 10.659432], [6.761442, 2.344649, 0.004883], [6.758553, 3.905404, 2.14188], [6.763101, 2.343691, 4.26831], [6.757451, 3.904768, 6.397283], [6.763101, 2.343691, 8.526257], [6.758553, 3.905404, 10.652687], [5.408344, 4.688283, 0.004883], [5.408344, 6.25568, 2.135134], [5.408344, 4.690199, 4.26831], [5.408344, 6.247748, 6.397283], [5.408344, 4.690199, 8.526257], [5.408344, 6.25568, 10.659432], [4.024713, 6.961028, 0.004883], [4.026113, 8.571757, 2.185703], [4.055992, 7.02082, 4.275213], [4.055573, 8.588765, 6.397283], [4.055992, 7.02082, 8.519353], [4.026113, 8.571757, 10.608863]]}}, {"cell": "clean Σ7(21-30) tilt boundary", "k_mesh": [4, 5, 2], "energy_eV": -518367.3519199305, "stress_GPa": [[-1.9468, 0.0, -0.1943], [0.0, -1.3993, 0.0], [-0.1943, 0.0, 0.2941]], "total_site_moment_bohr_magnetons": 0.0, "start_made_by": "relaxation in the learned potential PET-OMat", "start_angstrom": {"symbols": ["Ru", "Ru", "Ru", "Ru", "Ru", "Ru", "Ru", "Ru", "Ru", "Ru", "Ru", "Ru", "Ru", "Ru", "Ru", "Ru", "Ru", "Ru", "Ru", "Ru", "Ru", "Ru", "Ru", "Ru", "Ru", "Ru", "Ru", "Ru", "Ru", "Ru", "Ru", "Ru", "Ru", "Ru", "Ru", "Ru", "Ru", "Ru", "Ru", "Ru", "Ru", "Ru", "Ru", "Ru", "Ru", "Ru", "Ru", "Ru", "Ru", "Ru", "Ru", "Ru", "Ru", "Ru", "Ru", "Ru", "Ru", "Ru", "Ru", "Ru", "Ru", "Ru", "Ru", "Ru", "Ru", "Ru", "Ru", "Ru", "Ru", "Ru", "Ru", "Ru", "Ru", "Ru", "Ru", "Ru", "Ru", "Ru", "Ru", "Ru", "Ru", "Ru", "Ru", "Ru", "Ru", "Ru", "Ru", "Ru"], "cell": [[8.5232, 0.0, 0.0], [0.0, 7.153318, 0.0], [1.70464, 0.0, 19.963102]], "positions": [[2.776011, 2.467743, 15.39918], [4.81435, 0.773659, 15.719902], [2.808859, 4.809463, 16.422258], [4.910156, 3.308868, 16.615351], [2.728512, 0.270566, 17.133561], [4.891483, 5.930057, 17.470215], [2.756211, 2.788362, 18.078582], [4.881137, 1.284975, 18.338855], [2.767071, 5.379304, 18.95498], [4.892705, 3.832356, 19.229319], [2.755168, 0.773532, 19.828741], [3.191268, 6.391709, 0.158224], [1.053731, 3.332886, 0.757645], [3.179365, 1.785938, 1.031984], [1.065299, 5.880266, 1.648109], [3.190225, 4.376879, 1.908382], [1.054953, 1.235184, 2.516749], [3.217925, 6.894676, 2.853404], [1.03628, 3.856374, 3.371614], [3.137577, 2.355778, 3.564706], [1.132086, 6.391582, 4.267062], [3.170425, 4.697498, 4.587784], [1.891945, 6.044402, 14.569336], [4.115206, 4.350318, 14.248614], [1.859097, 1.232805, 13.546257], [4.0194, 6.885527, 13.353165], [1.939445, 3.847225, 12.834955], [4.038073, 2.353398, 12.4983], [1.911745, 6.365021, 11.889934], [4.048419, 4.861634, 11.62966], [1.900885, 1.802645, 11.013536], [4.036851, 0.255697, 10.739197], [1.912788, 4.350191, 10.139775], [4.033648, 2.81505, 9.847189], [1.909585, 6.909545, 9.247768], [4.045551, 5.362597, 8.973429], [1.898017, 2.303607, 8.357304], [4.034691, 0.800221, 8.097031], [1.908363, 4.811843, 7.488664], [4.006992, 3.318017, 7.15201], [1.927036, 0.279715, 6.6338], [4.087339, 5.932437, 6.440707], [1.83123, 2.814923, 5.738351], [4.054491, 1.120839, 5.417629], [7.037611, 2.467743, 15.39918], [9.07595, 0.773659, 15.719902], [7.070459, 4.809463, 16.422258], [9.171756, 3.308868, 16.615351], [6.990112, 0.270566, 17.133561], [9.153083, 5.930057, 17.470215], [7.017811, 2.788362, 18.078582], [9.142737, 1.284975, 18.338855], [7.028671, 5.379304, 18.95498], [9.154305, 3.832356, 19.229319], [7.016768, 0.773532, 19.828741], [7.452868, 6.391709, 0.158224], [5.315331, 3.332886, 0.757645], [7.440965, 1.785938, 1.031984], [5.326899, 5.880266, 1.648109], [7.451825, 4.376879, 1.908382], [5.316553, 1.235184, 2.516749], [7.479525, 6.894676, 2.853404], [5.29788, 3.856374, 3.371614], [7.399177, 2.355778, 3.564706], [5.393686, 6.391582, 4.267062], [7.432025, 4.697498, 4.587784], [6.153545, 6.044402, 14.569336], [8.376806, 4.350318, 14.248614], [6.120697, 1.232805, 13.546257], [8.281, 6.885527, 13.353165], [6.201045, 3.847225, 12.834955], [8.299673, 2.353398, 12.4983], [6.173345, 6.365021, 11.889934], [8.310019, 4.861634, 11.62966], [6.162485, 1.802645, 11.013536], [8.298451, 0.255697, 10.739197], [6.174388, 4.350191, 10.139775], [8.295248, 2.81505, 9.847189], [6.171185, 6.909545, 9.247768], [8.307151, 5.362597, 8.973429], [6.159617, 2.303607, 8.357304], [8.296291, 0.800221, 8.097031], [6.169963, 4.811843, 7.488664], [8.268592, 3.318017, 7.15201], [6.188636, 0.279715, 6.6338], [8.348939, 5.932437, 6.440707], [6.09283, 2.814923, 5.738351], [8.316091, 1.120839, 5.417629]]}, "relaxed_by_dft_angstrom": {"symbols": ["Ru", "Ru", "Ru", "Ru", "Ru", "Ru", "Ru", "Ru", "Ru", "Ru", "Ru", "Ru", "Ru", "Ru", "Ru", "Ru", "Ru", "Ru", "Ru", "Ru", "Ru", "Ru", "Ru", "Ru", "Ru", "Ru", "Ru", "Ru", "Ru", "Ru", "Ru", "Ru", "Ru", "Ru", "Ru", "Ru", "Ru", "Ru", "Ru", "Ru", "Ru", "Ru", "Ru", "Ru", "Ru", "Ru", "Ru", "Ru", "Ru", "Ru", "Ru", "Ru", "Ru", "Ru", "Ru", "Ru", "Ru", "Ru", "Ru", "Ru", "Ru", "Ru", "Ru", "Ru", "Ru", "Ru", "Ru", "Ru", "Ru", "Ru", "Ru", "Ru", "Ru", "Ru", "Ru", "Ru", "Ru", "Ru", "Ru", "Ru", "Ru", "Ru", "Ru", "Ru", "Ru", "Ru", "Ru", "Ru"], "cell": [[8.5232, 0.0, 0.0], [0.0, 7.153318, 0.0], [1.70464, 0.0, 19.963102]], "positions": [[2.792939, 2.470579, 15.385663], [4.820038, 0.774963, 15.722525], [2.79721, 4.809615, 16.422747], [4.915034, 3.316141, 16.624051], [2.727698, 0.266132, 17.116726], [4.895806, 5.927528, 17.459346], [2.752251, 2.7919, 18.072593], [4.882865, 1.288611, 18.333454], [2.772863, 5.387952, 18.953972], [4.893718, 3.840813, 19.221853], [2.755332, 0.76991, 19.826138], [3.191104, 6.395331, 0.160826], [1.052719, 3.324428, 0.765111], [3.173573, 1.777289, 1.032992], [1.063571, 5.87663, 1.65351], [3.194185, 4.373341, 1.914371], [1.05063, 1.237713, 2.527618], [3.218738, 6.89911, 2.870238], [1.031402, 3.849101, 3.362913], [3.149226, 2.355627, 3.564217], [1.126398, 6.390279, 4.264439], [3.153497, 4.694662, 4.601301], [1.875017, 6.047238, 14.582852], [4.109518, 4.351622, 14.24599], [1.870746, 1.232956, 13.545768], [4.014522, 6.8928, 13.344464], [1.940258, 3.842791, 12.851789], [4.03375, 2.350869, 12.509169], [1.915705, 6.368559, 11.895922], [4.046691, 4.86527, 11.635061], [1.895093, 1.811293, 11.014543], [4.035839, 0.264154, 10.746662], [1.912624, 4.346569, 10.142377], [4.033812, 2.818672, 9.844587], [1.910598, 6.901087, 9.240302], [4.051343, 5.353948, 8.972421], [1.899745, 2.299971, 8.351903], [4.030731, 0.796682, 8.091042], [1.912686, 4.814372, 7.477795], [4.006178, 3.322451, 7.135175], [1.931914, 0.272442, 6.6425], [4.07569, 5.932286, 6.441196], [1.836918, 2.81362, 5.740974], [4.071419, 1.118003, 5.404112], [7.054539, 2.470579, 15.385663], [9.081638, 0.774963, 15.722525], [7.05881, 4.809615, 16.422747], [9.176634, 3.316141, 16.624051], [6.989298, 0.266132, 17.116726], [9.157406, 5.927528, 17.459346], [7.013851, 2.7919, 18.072593], [9.144465, 1.288611, 18.333454], [7.034463, 5.387952, 18.953972], [9.155318, 3.840813, 19.221853], [7.016932, 0.76991, 19.826138], [7.452704, 6.395331, 0.160826], [5.314319, 3.324428, 0.765111], [7.435173, 1.777289, 1.032992], [5.325171, 5.87663, 1.65351], [7.455785, 4.373341, 1.914371], [5.31223, 1.237713, 2.527618], [7.480338, 6.89911, 2.870238], [5.293002, 3.849101, 3.362913], [7.410826, 2.355627, 3.564217], [5.387998, 6.390279, 4.264439], [7.415097, 4.694662, 4.601301], [6.136617, 6.047238, 14.582852], [8.371118, 4.351622, 14.24599], [6.132346, 1.232956, 13.545768], [8.276122, 6.8928, 13.344464], [6.201858, 3.842791, 12.851789], [8.29535, 2.350869, 12.509169], [6.177305, 6.368559, 11.895922], [8.308291, 4.86527, 11.635061], [6.156693, 1.811293, 11.014543], [8.297439, 0.264154, 10.746662], [6.174224, 4.346569, 10.142377], [8.295412, 2.818672, 9.844587], [6.172198, 6.901087, 9.240302], [8.312943, 5.353948, 8.972421], [6.161345, 2.299971, 8.351903], [8.292331, 0.796682, 8.091042], [6.174286, 4.814372, 7.477795], [8.267778, 3.322451, 7.135175], [6.193514, 0.272442, 6.6425], [8.33729, 5.932286, 6.441196], [6.098518, 2.81362, 5.740974], [8.333019, 1.118003, 5.404112]]}}, {"cell": "Σ7(21-30) tilt boundary with one Br", "site": "in place of one Ru, 0.4 Å from site 2, 10 neighbours at 2.51–3.13 Å and the next at 3.33", "energy_from_the_grain_eV": -1.923, "k_mesh": [4, 5, 2], "energy_eV": -515267.0517271045, "stress_GPa": [[-3.2292, 0.0749, -0.0973], [0.0749, -2.3084, 0.2016], [-0.0973, 0.2016, -1.4403]], "total_site_moment_bohr_magnetons": 0.0, "start_made_by": "relaxation in the learned potential PET-OMat", "start_angstrom": {"symbols": ["Ru", "Ru", "Ru", "Ru", "Ru", "Ru", "Ru", "Ru", "Ru", "Ru", "Ru", "Ru", "Ru", "Ru", "Ru", "Ru", "Ru", "Ru", "Ru", "Ru", "Ru", "Ru", "Ru", "Ru", "Ru", "Ru", "Ru", "Ru", "Ru", "Ru", "Ru", "Ru", "Ru", "Ru", "Ru", "Ru", "Ru", "Ru", "Ru", "Ru", "Ru", "Ru", "Br", "Ru", "Ru", "Ru", "Ru", "Ru", "Ru", "Ru", "Ru", "Ru", "Ru", "Ru", "Ru", "Ru", "Ru", "Ru", "Ru", "Ru", "Ru", "Ru", "Ru", "Ru", "Ru", "Ru", "Ru", "Ru", "Ru", "Ru", "Ru", "Ru", "Ru", "Ru", "Ru", "Ru", "Ru", "Ru", "Ru", "Ru", "Ru", "Ru", "Ru", "Ru", "Ru", "Ru", "Ru", "Ru"], "cell": [[8.5232, 0.0, 0.0], [0.0, 7.153318, 0.0], [1.70464, 0.0, 19.963102]], "positions": [[2.798481, 2.483032, 15.386407], [4.823416, 0.790192, 15.725056], [2.808324, 4.82119, 16.427804], [4.921737, 3.329565, 16.624698], [2.732894, 0.282461, 17.11719], [4.903519, 5.944555, 17.457702], [2.757498, 2.807006, 18.065341], [4.889337, 1.307103, 18.332635], [2.777488, 5.408874, 18.947949], [4.899183, 3.858842, 19.215147], [2.763336, 0.795109, 19.817601], [3.195765, 6.416569, 0.155697], [1.057033, 3.343489, 0.747302], [3.186095, 1.802383, 1.034781], [1.065685, 5.905387, 1.638894], [3.198726, 4.392185, 1.8892], [1.05953, 1.258464, 2.496865], [3.218121, 6.916154, 2.874362], [1.016169, 3.903393, 3.295185], [3.183778, 2.374607, 3.579562], [1.109481, 6.423999, 4.258664], [3.183099, 4.802616, 4.564866], [1.871349, 6.045455, 14.597808], [4.11487, 4.353487, 14.257164], [1.877345, 1.22257, 13.556412], [4.01496, 6.886942, 13.360432], [1.944962, 3.832665, 12.875798], [4.037087, 2.340088, 12.533604], [1.92032, 6.357818, 11.916313], [4.051523, 4.851555, 11.658886], [1.899985, 1.808226, 11.020343], [4.040529, 0.251604, 10.767129], [1.917439, 4.327456, 10.170225], [4.048079, 2.801681, 9.871094], [1.916877, 6.858822, 9.260738], [4.073181, 5.339347, 9.012821], [1.911581, 2.26869, 8.424643], [4.02408, 0.780893, 8.090667], [1.930454, 4.872091, 7.552126], [4.030532, 3.311631, 7.193202], [1.928793, 0.210776, 6.652046], [4.103129, 5.879964, 6.472577], [1.537485, 2.862443, 5.511275], [4.113492, 1.060481, 5.362229], [7.059315, 2.481564, 15.389469], [9.085869, 0.790261, 15.724436], [7.068949, 4.820272, 16.428237], [9.183337, 3.329344, 16.623141], [6.994377, 0.281969, 17.116971], [9.164301, 5.944418, 17.455193], [7.01898, 2.806727, 18.068707], [9.148691, 1.306378, 18.331197], [7.039311, 5.406177, 18.949892], [9.160247, 3.85915, 19.212377], [7.01965, 0.787247, 19.822056], [7.455707, 6.417314, 0.152528], [5.320736, 3.342122, 0.753963], [7.436637, 1.797426, 1.025398], [5.328981, 5.89644, 1.64448], [7.449876, 4.396565, 1.891862], [5.319641, 1.253514, 2.526273], [7.478314, 6.926436, 2.858063], [5.294497, 3.862006, 3.347729], [7.413369, 2.378035, 3.561982], [5.391594, 6.390958, 4.26369], [7.392549, 4.724013, 4.58265], [6.131823, 6.046105, 14.600018], [8.376962, 4.352023, 14.257574], [6.139195, 1.223663, 13.559711], [8.277876, 6.885473, 13.362663], [6.206918, 3.831263, 12.877349], [8.301097, 2.339253, 12.533095], [6.181234, 6.355945, 11.920339], [8.312919, 4.851705, 11.65804], [6.16064, 1.796, 11.036819], [8.301546, 0.250562, 10.770974], [6.177806, 4.328081, 10.177941], [8.293026, 2.800304, 9.87263], [6.173652, 6.890495, 9.267513], [8.303376, 5.33852, 9.009652], [6.162938, 2.27128, 8.372201], [8.307915, 0.773459, 8.114708], [6.178378, 4.791965, 7.515367], [8.24808, 3.311072, 7.195426], [6.186551, 0.231594, 6.681056], [8.328501, 5.884597, 6.468723], [6.087297, 2.811023, 5.748478], [8.22948, 1.048793, 5.43465]]}, "relaxed_by_dft_angstrom": {"symbols": ["Ru", "Ru", "Ru", "Ru", "Ru", "Ru", "Ru", "Ru", "Ru", "Ru", "Ru", "Ru", "Ru", "Ru", "Ru", "Ru", "Ru", "Ru", "Ru", "Ru", "Ru", "Ru", "Ru", "Ru", "Ru", "Ru", "Ru", "Ru", "Ru", "Ru", "Ru", "Ru", "Ru", "Ru", "Ru", "Ru", "Ru", "Ru", "Ru", "Ru", "Ru", "Ru", "Br", "Ru", "Ru", "Ru", "Ru", "Ru", "Ru", "Ru", "Ru", "Ru", "Ru", "Ru", "Ru", "Ru", "Ru", "Ru", "Ru", "Ru", "Ru", "Ru", "Ru", "Ru", "Ru", "Ru", "Ru", "Ru", "Ru", "Ru", "Ru", "Ru", "Ru", "Ru", "Ru", "Ru", "Ru", "Ru", "Ru", "Ru", "Ru", "Ru", "Ru", "Ru", "Ru", "Ru", "Ru", "Ru"], "cell": [[8.5232, 0.0, 0.0], [0.0, 7.153318, 0.0], [1.70464, 0.0, 19.963102]], "positions": [[2.794526, 2.478436, 15.390208], [4.827182, 0.786687, 15.724847], [2.809382, 4.818458, 16.427978], [4.921047, 3.324689, 16.623017], [2.734292, 0.278742, 17.113597], [4.904139, 5.940471, 17.454555], [2.75983, 2.802957, 18.06644], [4.891326, 1.302292, 18.328893], [2.781589, 5.405163, 18.947958], [4.900037, 3.855231, 19.215779], [2.765559, 0.788805, 19.815463], [3.201681, 6.410261, 0.155134], [1.060813, 3.335994, 0.747118], [3.188813, 1.800377, 1.031605], [1.068384, 5.89107, 1.632796], [3.200094, 4.390051, 1.895321], [1.069764, 1.24954, 2.478194], [3.211996, 6.906216, 2.865509], [1.014287, 3.887717, 3.313192], [3.184277, 2.362215, 3.57232], [1.113505, 6.41994, 4.252499], [3.193212, 4.788941, 4.576129], [1.875172, 6.044108, 14.59284], [4.114574, 4.356575, 14.259093], [1.871718, 1.225635, 13.555417], [4.01601, 6.890009, 13.360541], [1.944075, 3.836682, 12.879114], [4.035113, 2.345262, 12.541859], [1.918956, 6.363221, 11.914354], [4.047021, 4.857881, 11.659826], [1.894053, 1.812462, 11.021881], [4.039361, 0.258575, 10.763514], [1.914903, 4.330941, 10.16345], [4.043813, 2.805791, 9.875615], [1.913789, 6.875348, 9.246706], [4.067611, 5.355124, 9.013628], [1.903135, 2.284503, 8.446095], [4.022474, 0.794991, 8.089825], [1.929935, 4.879538, 7.540883], [4.034519, 3.313806, 7.210429], [1.919629, 0.245812, 6.630981], [4.106708, 5.892958, 6.472679], [1.538779, 2.837737, 5.531029], [4.115349, 1.069512, 5.375067], [7.056479, 2.479354, 15.391515], [9.088103, 0.788801, 15.722529], [7.070014, 4.819069, 16.429225], [9.181201, 3.3261, 16.621429], [6.998332, 0.2785, 17.118052], [9.16595, 5.939105, 17.451396], [7.020033, 2.802506, 18.071843], [9.150894, 1.301722, 18.326957], [7.041738, 5.401876, 18.950181], [9.162739, 3.852847, 19.211093], [7.021555, 0.780509, 19.81917], [7.460596, 6.410854, 0.152405], [5.324465, 3.336255, 0.754537], [7.43852, 1.794679, 1.019469], [5.330957, 5.885077, 1.644201], [7.454179, 4.389573, 1.885248], [5.32191, 1.244448, 2.519727], [7.48134, 6.917507, 2.847757], [5.303793, 3.857826, 3.347139], [7.418596, 2.360114, 3.554631], [5.394524, 6.388817, 4.267481], [7.416467, 4.72026, 4.569472], [6.135472, 6.044087, 14.595674], [8.375763, 4.353243, 14.257722], [6.137934, 1.224467, 13.559249], [8.279511, 6.885789, 13.360894], [6.204548, 3.835208, 12.880176], [8.298779, 2.345754, 12.533853], [6.180142, 6.356953, 11.918173], [8.311256, 4.857931, 11.658783], [6.155949, 1.801049, 11.041369], [8.299966, 0.258631, 10.771181], [6.176626, 4.334078, 10.176625], [8.288813, 2.805506, 9.877089], [6.170399, 6.898236, 9.270347], [8.30753, 5.346777, 9.006533], [6.157459, 2.275448, 8.37711], [8.303787, 0.784641, 8.114204], [6.168723, 4.796662, 7.536851], [8.247667, 3.323513, 7.204566], [6.174688, 0.245127, 6.686391], [8.325159, 5.882664, 6.474569], [6.088429, 2.835313, 5.750329], [8.195471, 1.03577, 5.435135]]}}, {"cell": "Σ7(21-30) tilt boundary with one Br", "site": "in place of one Ru, 0.2 Å from site 3, 11 neighbours at 2.42–3.18 Å and the next at 3.48", "energy_from_the_grain_eV": -1.784, "k_mesh": [4, 5, 2], "energy_eV": -515266.8970523635, "stress_GPa": [[-2.9428, 0.0198, -0.285], [0.0198, -2.1648, 0.4797], [-0.285, 0.4797, -1.8618]], "total_site_moment_bohr_magnetons": 0.0, "start_made_by": "relaxation in the learned potential PET-OMat", "start_angstrom": {"symbols": ["Ru", "Ru", "Ru", "Ru", "Ru", "Ru", "Ru", "Ru", "Ru", "Ru", "Ru", "Ru", "Ru", "Ru", "Ru", "Ru", "Ru", "Ru", "Ru", "Ru", "Ru", "Ru", "Ru", "Ru", "Ru", "Ru", "Ru", "Ru", "Ru", "Ru", "Ru", "Ru", "Ru", "Ru", "Ru", "Ru", "Ru", "Ru", "Ru", "Ru", "Ru", "Ru", "Ru", "Ru", "Ru", "Ru", "Ru", "Ru", "Ru", "Ru", "Ru", "Ru", "Ru", "Ru", "Ru", "Ru", "Ru", "Ru", "Ru", "Ru", "Ru", "Ru", "Ru", "Ru", "Ru", "Br", "Ru", "Ru", "Ru", "Ru", "Ru", "Ru", "Ru", "Ru", "Ru", "Ru", "Ru", "Ru", "Ru", "Ru", "Ru", "Ru", "Ru", "Ru", "Ru", "Ru", "Ru", "Ru"], "cell": [[8.5232, 0.0, 0.0], [0.0, 7.153318, 0.0], [1.70464, 0.0, 19.963102]], "positions": [[2.786648, 2.48123, 15.387723], [4.814159, 0.786655, 15.715038], [2.791651, 4.814767, 16.424573], [4.90726, 3.323467, 16.623066], [2.718933, 0.27717, 17.105946], [4.887479, 5.939326, 17.446083], [2.73964, 2.802123, 18.069297], [4.871643, 1.298154, 18.323189], [2.762289, 5.405148, 18.942874], [4.877355, 3.85715, 19.208059], [2.745728, 0.779774, 19.80694], [3.176984, 6.403925, 0.155013], [1.045546, 3.338971, 0.753273], [3.157305, 1.794296, 1.009874], [1.039075, 5.892236, 1.645058], [3.152012, 4.383665, 1.91088], [1.048737, 1.269341, 2.488095], [3.209721, 6.924375, 2.836522], [1.012039, 3.902452, 3.388416], [3.104806, 2.366464, 3.577231], [1.186806, 6.468064, 4.244405], [3.150297, 4.715131, 4.605652], [1.879216, 6.048125, 14.591971], [4.118611, 4.351553, 14.258303], [1.886499, 1.222917, 13.555026], [4.02438, 6.88443, 13.355973], [1.953394, 3.833558, 12.872753], [4.048116, 2.34273, 12.530632], [1.93115, 6.356605, 11.910978], [4.062481, 4.851623, 11.654642], [1.913389, 1.799992, 11.035892], [4.054846, 0.253988, 10.766279], [1.934095, 4.330155, 10.167676], [4.053287, 2.804399, 9.866446], [1.932395, 6.888552, 9.265506], [4.063463, 5.34577, 9.005022], [1.929425, 2.275232, 8.377897], [4.049424, 0.781142, 8.110567], [1.94852, 4.799802, 7.508477], [4.033129, 3.312314, 7.160228], [1.953395, 0.253912, 6.660696], [4.105958, 5.923429, 6.457442], [1.851793, 2.817194, 5.773648], [4.067891, 1.138359, 5.427452], [7.049252, 2.481021, 15.386362], [9.076845, 0.786255, 15.715974], [7.05468, 4.813916, 16.424015], [9.170626, 3.325342, 16.624029], [6.979551, 0.276362, 17.105619], [9.148805, 5.939151, 17.443166], [7.003134, 2.799897, 18.063816], [9.132773, 1.298624, 18.321621], [7.01888, 5.40089, 18.940829], [9.142562, 3.854437, 19.226417], [6.998542, 0.778765, 19.809216], [7.437135, 6.407173, 0.1424], [5.284583, 3.337128, 0.738896], [7.421651, 1.7857, 1.009711], [5.310876, 5.870352, 1.64685], [7.43843, 4.36335, 1.847128], [5.278076, 1.270658, 2.497513], [7.471885, 6.990537, 2.789786], [5.225306, 3.823221, 3.30477], [7.401083, 2.303689, 3.549133], [5.34111, 6.453303, 4.237358], [7.157225, 4.78959, 4.706321], [6.140372, 6.048082, 14.592424], [8.381269, 4.352079, 14.258647], [6.146677, 1.222884, 13.55458], [8.285876, 6.883758, 13.355652], [6.21557, 3.83324, 12.873495], [8.310098, 2.341777, 12.533811], [6.192949, 6.355989, 11.911343], [8.325794, 4.851422, 11.652715], [6.173804, 1.802077, 11.035971], [8.314085, 0.254687, 10.767578], [6.191886, 4.332336, 10.171592], [8.316098, 2.798041, 9.870541], [6.191901, 6.882883, 9.259388], [8.339636, 5.339085, 9.00402], [6.182502, 2.273696, 8.375656], [8.316713, 0.760541, 8.104281], [6.186873, 4.794708, 7.563507], [8.311748, 3.29937, 7.237349], [6.204359, 0.271917, 6.657924], [8.375027, 5.909636, 6.459516], [6.163918, 2.781546, 5.753488], [8.357777, 1.124556, 5.430524]]}, "relaxed_by_dft_angstrom": {"symbols": ["Ru", "Ru", "Ru", "Ru", "Ru", "Ru", "Ru", "Ru", "Ru", "Ru", "Ru", "Ru", "Ru", "Ru", "Ru", "Ru", "Ru", "Ru", "Ru", "Ru", "Ru", "Ru", "Ru", "Ru", "Ru", "Ru", "Ru", "Ru", "Ru", "Ru", "Ru", "Ru", "Ru", "Ru", "Ru", "Ru", "Ru", "Ru", "Ru", "Ru", "Ru", "Ru", "Ru", "Ru", "Ru", "Ru", "Ru", "Ru", "Ru", "Ru", "Ru", "Ru", "Ru", "Ru", "Ru", "Ru", "Ru", "Ru", "Ru", "Ru", "Ru", "Ru", "Ru", "Ru", "Ru", "Br", "Ru", "Ru", "Ru", "Ru", "Ru", "Ru", "Ru", "Ru", "Ru", "Ru", "Ru", "Ru", "Ru", "Ru", "Ru", "Ru", "Ru", "Ru", "Ru", "Ru", "Ru", "Ru"], "cell": [[8.5232, 0.0, 0.0], [0.0, 7.153318, 0.0], [1.70464, 0.0, 19.963102]], "positions": [[2.790373, 2.481277, 15.388649], [4.817717, 0.792516, 15.716143], [2.810097, 4.819661, 16.425203], [4.915601, 3.327792, 16.618008], [2.729207, 0.282507, 17.105378], [4.900449, 5.946157, 17.443087], [2.752651, 2.808188, 18.071082], [4.885705, 1.308435, 18.317076], [2.779387, 5.412381, 18.941572], [4.894171, 3.864275, 19.206255], [2.7668, 0.782537, 19.803637], [3.197339, 6.41381, 0.148493], [1.065461, 3.347585, 0.750568], [3.171679, 1.808618, 1.011684], [1.065287, 5.900496, 1.634034], [3.164799, 4.399449, 1.896352], [1.072295, 1.26657, 2.481013], [3.234141, 6.931127, 2.853611], [1.037139, 3.898367, 3.388639], [3.145023, 2.382942, 3.580626], [1.181603, 6.47656, 4.232532], [3.167502, 4.730784, 4.591803], [1.864092, 6.03925, 14.598466], [4.112472, 4.350304, 14.254629], [1.880789, 1.214661, 13.558369], [4.012618, 6.87731, 13.360374], [1.941085, 3.828528, 12.875101], [4.034891, 2.339313, 12.534874], [1.916757, 6.350076, 11.913233], [4.047584, 4.848096, 11.657206], [1.893504, 1.793449, 11.042084], [4.041933, 0.249635, 10.771577], [1.918449, 4.324523, 10.168561], [4.034805, 2.797217, 9.869795], [1.917433, 6.878298, 9.274438], [4.044758, 5.336622, 9.010036], [1.90963, 2.265608, 8.381875], [4.031068, 0.772501, 8.115606], [1.929116, 4.787238, 7.514429], [4.013357, 3.301596, 7.168441], [1.93234, 0.238484, 6.670423], [4.098073, 5.901383, 6.463521], [1.836914, 2.814261, 5.769632], [4.02666, 1.11008, 5.441678], [7.055304, 2.481532, 15.384536], [9.084982, 0.797811, 15.71564], [7.065584, 4.818479, 16.422242], [9.181232, 3.331124, 16.618203], [6.990379, 0.28243, 17.100312], [9.160877, 5.943984, 17.425417], [7.015845, 2.807063, 18.061016], [9.146083, 1.307718, 18.318907], [7.033397, 5.409305, 18.935172], [9.161195, 3.866227, 19.224644], [7.010402, 0.787167, 19.802581], [7.453933, 6.410419, 0.132507], [5.310694, 3.34875, 0.733913], [7.437184, 1.795225, 1.005442], [5.320892, 5.880969, 1.637742], [7.455793, 4.36981, 1.826971], [5.305141, 1.284002, 2.475008], [7.483828, 6.992738, 2.747428], [5.240642, 3.845683, 3.307664], [7.421413, 2.290838, 3.552482], [5.383733, 6.484543, 4.242535], [7.183736, 4.750748, 4.672914], [6.129556, 6.042845, 14.595553], [8.376889, 4.353384, 14.255063], [6.134182, 1.218343, 13.558573], [8.273954, 6.881978, 13.359597], [6.204442, 3.828681, 12.880445], [8.298183, 2.335896, 12.546757], [6.180768, 6.351619, 11.914423], [8.308529, 4.848458, 11.656667], [6.15762, 1.795569, 11.043328], [8.300271, 0.248713, 10.772203], [6.175675, 4.327406, 10.177118], [8.300178, 2.793696, 9.877046], [6.169633, 6.876034, 9.264502], [8.323428, 5.336539, 8.999573], [6.16486, 2.268027, 8.378689], [8.29564, 0.751944, 8.110425], [6.165075, 4.777315, 7.587366], [8.30002, 3.295136, 7.265234], [6.184863, 0.268302, 6.66865], [8.339958, 5.902343, 6.455172], [6.144865, 2.787257, 5.753708], [8.335298, 1.126816, 5.452484]]}}, {"cell": "clean (11-22) twin boundary", "k_mesh": [5, 5, 2], "energy_eV": -471251.61963105586, "stress_GPa": [[1.8758, 0.0, -0.0], [0.0, 1.0378, 0.0626], [-0.0, 0.0626, -0.0302]], "total_site_moment_bohr_magnetons": 0.0, "start_made_by": "relaxation in the learned potential PET-OMat", "start_angstrom": {"symbols": ["Ru", "Ru", "Ru", "Ru", "Ru", "Ru", "Ru", "Ru", "Ru", "Ru", "Ru", "Ru", "Ru", "Ru", "Ru", "Ru", "Ru", "Ru", "Ru", "Ru", "Ru", "Ru", "Ru", "Ru", "Ru", "Ru", "Ru", "Ru", "Ru", "Ru", "Ru", "Ru", "Ru", "Ru", "Ru", "Ru", "Ru", "Ru", "Ru", "Ru", "Ru", "Ru", "Ru", "Ru", "Ru", "Ru", "Ru", "Ru", "Ru", "Ru", "Ru", "Ru", "Ru", "Ru", "Ru", "Ru", "Ru", "Ru", "Ru", "Ru", "Ru", "Ru", "Ru", "Ru", "Ru", "Ru", "Ru", "Ru", "Ru", "Ru", "Ru", "Ru", "Ru", "Ru", "Ru", "Ru", "Ru", "Ru", "Ru", "Ru"], "cell": [[4.682946, 5.046903, -0.0], [-4.682946, 5.046903, -0.0], [0.0, -1.429956, 23.09771]], "positions": [[1.936356, 5.600171, 18.012226], [-1.932537, 3.076719, 18.012226], [-0.398132, -0.16113, 19.093845], [0.40195, 2.362321, 19.093845], [1.94678, 4.169196, 20.263036], [-1.942961, 1.645745, 20.263036], [-0.384989, 3.447389, 21.38852], [0.388808, 0.923937, 21.38852], [-2.73082, 2.715819, 22.542495], [2.734638, 5.239271, 22.542495], [-0.389347, 8.474634, 0.574299], [0.393165, 5.951182, 0.574299], [1.956483, 2.696162, 1.728274], [-1.952665, 5.219613, 1.728274], [-0.394693, 7.021257, 2.853759], [-4.284434, 4.497806, 2.853759], [-2.739604, 6.30468, 4.02295], [2.743423, 3.781229, 4.02295], [-0.405117, 5.590282, 5.104569], [0.408935, 8.113734, 5.104569], [-0.401537, 6.307587, 16.762403], [0.405355, 3.784136, 16.762403], [1.936608, 5.595296, 15.511534], [2.750156, 3.071845, 15.511534], [-0.398147, 4.881123, 14.43096], [0.401965, 2.357672, 14.43096], [1.9464, 4.161735, 13.259635], [-1.942581, 1.638284, 13.259635], [-0.386938, 3.440941, 12.138965], [0.390757, 5.964393, 12.138965], [1.954535, 2.702609, 10.977829], [2.73223, 5.22606, 10.977829], [-0.395073, 1.981815, 9.85716], [0.398891, 4.505266, 9.85716], [1.943326, 6.30933, 8.685835], [2.743438, 3.785878, 8.685835], [-0.404865, 5.595157, 7.605261], [0.408683, 3.071705, 7.605261], [1.939936, 4.882866, 6.354392], [-1.936118, 7.406317, 6.354392], [-2.74659, 5.600171, 18.012226], [2.750408, 3.076719, 18.012226], [-0.398132, 4.885773, 19.093845], [0.40195, 7.409224, 19.093845], [-2.736166, 4.169196, 20.263036], [-1.942961, 6.692647, 20.263036], [4.297956, 3.447389, 21.38852], [0.388808, 5.97084, 21.38852], [1.952126, 2.715819, 22.542495], [-1.948308, 5.239271, 22.542495], [-0.389347, 3.427731, 0.574299], [0.393165, 0.904279, 0.574299], [1.956483, 7.743064, 1.728274], [2.730281, 5.219613, 1.728274], [-0.394693, 1.974354, 2.853759], [0.398511, 4.497806, 2.853759], [1.943341, 6.30468, 4.02295], [-1.939523, 3.781229, 4.02295], [-0.405117, 0.54338, 5.104569], [0.408935, 3.066831, 5.104569], [-0.401537, 1.260684, 16.762403], [-4.277591, 3.784136, 16.762403], [-2.746338, 5.595296, 15.511534], [-1.93279, 3.071845, 15.511534], [-0.398147, -0.16578, 14.43096], [0.401965, 7.404574, 14.43096], [-2.736546, 4.161735, 13.259635], [-1.942581, 6.685187, 13.259635], [-0.386938, 8.487844, 12.138965], [0.390757, 0.91749, 12.138965], [-2.728411, 2.702609, 10.977829], [-1.950716, 5.22606, 10.977829], [-0.395073, 7.028718, 9.85716], [-4.284054, 4.505266, 9.85716], [-2.73962, 6.30933, 8.685835], [-1.939508, 3.785878, 8.685835], [-0.404865, 0.548254, 7.605261], [0.408683, 8.118608, 7.605261], [-2.743009, 4.882866, 6.354392], [-1.936118, 2.359414, 6.354392]]}, "relaxed_by_dft_angstrom": {"symbols": ["Ru", "Ru", "Ru", "Ru", "Ru", "Ru", "Ru", "Ru", "Ru", "Ru", "Ru", "Ru", "Ru", "Ru", "Ru", "Ru", "Ru", "Ru", "Ru", "Ru", "Ru", "Ru", "Ru", "Ru", "Ru", "Ru", "Ru", "Ru", "Ru", "Ru", "Ru", "Ru", "Ru", "Ru", "Ru", "Ru", "Ru", "Ru", "Ru", "Ru", "Ru", "Ru", "Ru", "Ru", "Ru", "Ru", "Ru", "Ru", "Ru", "Ru", "Ru", "Ru", "Ru", "Ru", "Ru", "Ru", "Ru", "Ru", "Ru", "Ru", "Ru", "Ru", "Ru", "Ru", "Ru", "Ru", "Ru", "Ru", "Ru", "Ru", "Ru", "Ru", "Ru", "Ru", "Ru", "Ru", "Ru", "Ru", "Ru", "Ru"], "cell": [[4.682946, 5.046903, 0.0], [-4.682946, 5.046903, 0.0], [0.0, -1.429956, 23.09771]], "positions": [[1.939258, 5.599033, 18.01309], [-1.93544, 3.075581, 18.01309], [-0.406529, -0.155664, 19.085657], [0.410347, 2.367787, 19.085657], [1.948109, 4.169616, 20.267463], [-1.94429, 1.646165, 20.267463], [-0.388038, 3.449269, 21.385978], [0.391856, 0.925818, 21.385978], [-2.73107, 2.711311, 22.546359], [2.734889, 5.234763, 22.546359], [-0.389597, 8.479142, 0.570435], [0.393416, 5.95569, 0.570435], [1.953435, 2.694281, 1.730817], [-1.949617, 5.217732, 1.730817], [-0.393364, 7.020837, 2.849332], [-4.285763, 4.497385, 2.849332], [-2.748002, 6.299214, 4.031138], [2.75182, 3.775763, 4.031138], [-0.402215, 5.59142, 5.103704], [0.406033, 8.114872, 5.103704], [-0.407131, 6.328487, 16.761617], [0.41095, 3.805036, 16.761617], [1.941139, 5.592477, 15.512982], [2.745625, 3.069026, 15.512982], [-0.407214, 4.881771, 14.439165], [0.411032, 2.35832, 14.439165], [1.949992, 4.158378, 13.253565], [-1.946174, 1.634926, 13.253565], [-0.389799, 3.446224, 12.144681], [0.393618, 5.969675, 12.144681], [1.951674, 2.697327, 10.972114], [2.735091, 5.220778, 10.972114], [-0.391481, 1.985172, 9.86323], [0.395299, 4.508624, 9.86323], [1.934259, 6.308682, 8.67763], [2.752505, 3.78523, 8.67763], [-0.400334, 5.597976, 7.603812], [0.404152, 3.074524, 7.603812], [1.934342, 4.861966, 6.355178], [-1.930523, 7.385417, 6.355178], [-2.743688, 5.599033, 18.01309], [2.747506, 3.075581, 18.01309], [-0.406529, 4.891239, 19.085657], [0.410347, 7.41469, 19.085657], [-2.734837, 4.169616, 20.267463], [-1.94429, 6.693068, 20.267463], [4.294908, 3.449269, 21.385978], [0.391856, 5.972721, 21.385978], [1.951876, 2.711311, 22.546359], [-1.948057, 5.234763, 22.546359], [-0.389597, 3.432239, 0.570435], [0.393416, 0.908787, 0.570435], [1.953435, 7.741184, 1.730817], [2.733329, 5.217732, 1.730817], [-0.393364, 1.973934, 2.849332], [0.397183, 4.497385, 2.849332], [1.934944, 6.299214, 4.031138], [-1.931126, 3.775763, 4.031138], [-0.402215, 0.544517, 5.103704], [0.406033, 3.067969, 5.103704], [-0.407131, 1.281584, 16.761617], [-4.271996, 3.805036, 16.761617], [-2.741807, 5.592477, 15.512982], [-1.937321, 3.069026, 15.512982], [-0.407214, -0.165132, 14.439165], [0.411032, 7.405223, 14.439165], [-2.732954, 4.158378, 13.253565], [-1.946174, 6.681829, 13.253565], [-0.389799, 8.493127, 12.144681], [0.393618, 0.922772, 12.144681], [-2.731272, 2.697327, 10.972114], [-1.947855, 5.220778, 10.972114], [-0.391481, 7.032075, 9.86323], [-4.287647, 4.508624, 9.86323], [-2.748687, 6.308682, 8.67763], [-1.930441, 3.78523, 8.67763], [-0.400334, 0.551073, 7.603812], [0.404152, 8.121427, 7.603812], [-2.748604, 4.861966, 6.355178], [-1.930523, 2.338514, 6.355178]]}}, {"cell": "(11-22) twin boundary with one Br", "site": "in place of one Ru, 0.3 Å from site 1, with like sites only 2.50 Å apart, 11 neighbours at 2.45–3.00 Å and the next at 3.41", "energy_from_the_grain_eV": -0.877, "k_mesh": [5, 5, 2], "energy_eV": -468150.2861972568, "stress_GPa": [[0.4656, -0.0486, -0.4466], [-0.0486, -0.458, 0.1291], [-0.4466, 0.1291, -1.5644]], "total_site_moment_bohr_magnetons": 0.0, "start_made_by": "relaxation in the learned potential PET-OMat", "start_angstrom": {"symbols": ["Ru", "Ru", "Ru", "Ru", "Ru", "Ru", "Ru", "Ru", "Ru", "Ru", "Ru", "Ru", "Ru", "Ru", "Ru", "Ru", "Ru", "Ru", "Ru", "Ru", "Ru", "Ru", "Ru", "Ru", "Ru", "Ru", "Ru", "Ru", "Ru", "Ru", "Ru", "Ru", "Ru", "Ru", "Ru", "Ru", "Ru", "Ru", "Ru", "Ru", "Ru", "Ru", "Ru", "Ru", "Ru", "Ru", "Ru", "Ru", "Ru", "Ru", "Ru", "Ru", "Ru", "Ru", "Ru", "Ru", "Ru", "Ru", "Ru", "Ru", "Ru", "Ru", "Ru", "Ru", "Ru", "Ru", "Ru", "Ru", "Ru", "Ru", "Ru", "Ru", "Ru", "Ru", "Ru", "Ru", "Br", "Ru", "Ru", "Ru"], "cell": [[4.682946, 5.046903, 0.0], [-4.682946, 5.046903, 0.0], [0.0, -1.429956, 23.09771]], "positions": [[1.941172, 5.599019, 18.022242], [-1.932761, 3.075719, 18.021445], [-0.405728, -0.155412, 19.092078], [0.411223, 2.367204, 19.091129], [1.945897, 4.168947, 20.27094], [-1.946039, 1.645943, 20.271018], [-0.392298, 3.449157, 21.386637], [0.387468, 0.924744, 21.387731], [-2.736795, 2.709895, 22.54505], [2.728221, 5.232879, 22.544997], [-0.397629, 8.477214, 0.567555], [0.384421, 5.953717, 0.569306], [1.943272, 2.692793, 1.724104], [-1.960461, 5.216472, 1.724828], [-0.404348, 7.017542, 2.846917], [-4.297788, 4.492434, 2.842053], [-2.756391, 6.298742, 4.024321], [2.730212, 3.763369, 4.020687], [-0.416957, 5.591671, 5.095008], [0.403413, 8.115306, 5.107075], [-0.400617, 6.329947, 16.773017], [0.41702, 3.804701, 16.771857], [1.951817, 5.590902, 15.526851], [2.755546, 3.069791, 15.525633], [-0.397164, 4.883535, 14.454657], [0.421737, 2.36045, 14.456937], [1.964679, 4.160218, 13.268307], [-1.932712, 1.631762, 13.274403], [-0.367604, 3.442162, 12.156925], [0.406982, 5.969617, 12.165907], [1.969881, 2.697738, 10.984838], [2.756782, 5.225792, 10.972499], [-0.385741, 2.03155, 9.950993], [0.41298, 4.520895, 9.891658], [1.914308, 6.318134, 8.708823], [2.759206, 3.768345, 8.685629], [-0.394986, 5.603551, 7.618354], [0.412485, 3.134623, 7.61597], [1.869229, 4.853534, 6.292964], [-1.928059, 7.403264, 6.363534], [-2.741801, 5.599091, 18.021922], [2.750342, 3.075844, 18.021005], [-0.405818, 4.891416, 19.092413], [0.410847, 7.413701, 19.091151], [-2.737413, 4.168917, 20.270971], [-1.946334, 6.692376, 20.271124], [4.290395, 3.448216, 21.387075], [0.387982, 5.972086, 21.387705], [1.944541, 2.70979, 22.544652], [-1.954438, 5.233494, 22.544636], [-0.398912, 3.430411, 0.566866], [0.384711, 0.906791, 0.566822], [1.942639, 7.742564, 1.722797], [2.720998, 5.213863, 1.721725], [-0.403077, 1.965017, 2.842721], [0.383817, 4.490359, 2.84143], [1.925387, 6.288515, 4.021935], [-1.943667, 3.773793, 4.009195], [-0.426397, 0.53207, 5.064073], [0.378641, 3.06249, 5.096682], [-0.400836, 1.281858, 16.774211], [-4.265323, 3.805428, 16.772456], [-2.729832, 5.594018, 15.525455], [-1.926225, 3.06908, 15.525336], [-0.394854, -0.165004, 14.454453], [0.423025, 7.404489, 14.456599], [-2.716131, 4.158484, 13.275022], [-1.931539, 6.686524, 13.263585], [-0.37665, 8.496057, 12.168279], [0.412754, 0.91733, 12.177884], [-2.715886, 2.695733, 10.997648], [-1.926845, 5.217093, 10.999423], [-0.37893, 7.033943, 9.864539], [-4.263163, 4.479169, 9.913293], [-2.673732, 6.329832, 8.726993], [-1.926399, 3.786404, 8.688207], [-0.25997, 0.690999, 7.528688], [0.440644, 8.081064, 7.630397], [-2.691402, 4.859253, 6.310556], [-1.978165, 2.353743, 6.308762]]}, "relaxed_by_dft_angstrom": {"symbols": ["Ru", "Ru", "Ru", "Ru", "Ru", "Ru", "Ru", "Ru", "Ru", "Ru", "Ru", "Ru", "Ru", "Ru", "Ru", "Ru", "Ru", "Ru", "Ru", "Ru", "Ru", "Ru", "Ru", "Ru", "Ru", "Ru", "Ru", "Ru", "Ru", "Ru", "Ru", "Ru", "Ru", "Ru", "Ru", "Ru", "Ru", "Ru", "Ru", "Ru", "Ru", "Ru", "Ru", "Ru", "Ru", "Ru", "Ru", "Ru", "Ru", "Ru", "Ru", "Ru", "Ru", "Ru", "Ru", "Ru", "Ru", "Ru", "Ru", "Ru", "Ru", "Ru", "Ru", "Ru", "Ru", "Ru", "Ru", "Ru", "Ru", "Ru", "Ru", "Ru", "Ru", "Ru", "Ru", "Ru", "Br", "Ru", "Ru", "Ru"], "cell": [[4.682946, 5.046903, 0.0], [-4.682946, 5.046903, 0.0], [0.0, -1.429956, 23.09771]], "positions": [[1.942004, 5.596957, 18.021266], [-1.934019, 3.074653, 18.023196], [-0.408005, -0.156823, 19.092347], [0.410012, 2.366409, 19.09162], [1.945587, 4.16856, 20.269815], [-1.95001, 1.64568, 20.270622], [-0.393846, 3.449492, 21.384466], [0.385444, 0.925364, 21.388066], [-2.739784, 2.71034, 22.544945], [2.726676, 5.231169, 22.542606], [-0.399823, 8.478066, 0.565209], [0.381283, 5.955921, 0.569011], [1.941713, 2.693748, 1.720699], [-1.963946, 5.216271, 1.719638], [-0.412041, 7.021833, 2.846035], [-4.30172, 4.500253, 2.844705], [-2.748364, 6.306345, 4.016635], [2.720591, 3.762442, 4.011586], [-0.421798, 5.588529, 5.090378], [0.398488, 8.115322, 5.107328], [-0.399618, 6.32955, 16.773359], [0.414255, 3.80463, 16.774144], [1.952619, 5.590339, 15.52931], [2.756737, 3.069375, 15.524875], [-0.396113, 4.879963, 14.460466], [0.422438, 2.359546, 14.459344], [1.964262, 4.154573, 13.274506], [-1.92958, 1.626337, 13.278804], [-0.362696, 3.443876, 12.150411], [0.409131, 5.967978, 12.169559], [1.974262, 2.690544, 10.993786], [2.759541, 5.228517, 10.976616], [-0.387454, 2.027476, 9.960927], [0.418321, 4.521072, 9.895374], [1.927401, 6.304693, 8.715398], [2.754451, 3.754951, 8.69938], [-0.389864, 5.601893, 7.611377], [0.422488, 3.136841, 7.619232], [1.878163, 4.867658, 6.285394], [-1.924257, 7.413716, 6.367066], [-2.742821, 5.597105, 18.021282], [2.748034, 3.073399, 18.020476], [-0.407432, 4.889858, 19.093976], [0.409389, 7.411879, 19.090918], [-2.738474, 4.169668, 20.270848], [-1.949534, 6.690966, 20.270238], [4.289894, 3.448033, 21.386976], [0.38678, 5.971897, 21.387428], [1.939778, 2.710687, 22.542742], [-1.956057, 5.234459, 22.543002], [-0.40094, 3.429762, 0.564], [0.383321, 0.907102, 0.567725], [1.939001, 7.742063, 1.717052], [2.716792, 5.213769, 1.722313], [-0.409203, 1.965218, 2.836585], [0.380066, 4.491449, 2.841662], [1.918352, 6.294143, 4.018523], [-1.948423, 3.777525, 4.003107], [-0.449761, 0.530507, 5.058164], [0.370102, 3.059044, 5.095878], [-0.3999, 1.281205, 16.773632], [-4.266781, 3.803427, 16.77565], [-2.730747, 5.592154, 15.526564], [-1.926199, 3.07064, 15.526248], [-0.394934, -0.159005, 14.454706], [0.422778, 7.405521, 14.460395], [-2.714442, 4.156934, 13.275363], [-1.929064, 6.688563, 13.266633], [-0.37627, 8.490739, 12.171967], [0.413437, 0.911103, 12.182423], [-2.713221, 2.689153, 11.002586], [-1.92555, 5.214057, 11.001229], [-0.376296, 7.034126, 9.862733], [-4.268554, 4.479819, 9.912377], [-2.654788, 6.337765, 8.735796], [-1.932518, 3.783223, 8.684086], [-0.200495, 0.705026, 7.493458], [0.451742, 8.069944, 7.643047], [-2.691466, 4.866182, 6.305214], [-1.991669, 2.371002, 6.317062]]}}, {"cell": "(11-22) twin boundary with one Br", "site": "in place of one Ru, 0.4 Å from site 3, with like sites only 2.65 Å apart, 12 neighbours at 2.50–3.04 Å and the next at 3.48", "energy_from_the_grain_eV": -0.737, "k_mesh": [5, 5, 2], "energy_eV": -468150.1445261006, "stress_GPa": [[0.3006, -0.1397, 0.0128], [-0.1397, -0.675, 0.0684], [0.0128, 0.0684, -1.6458]], "total_site_moment_bohr_magnetons": 0.0, "start_made_by": "relaxation in the learned potential PET-OMat", "start_angstrom": {"symbols": ["Ru", "Ru", "Ru", "Ru", "Ru", "Ru", "Ru", "Ru", "Ru", "Ru", "Ru", "Ru", "Ru", "Ru", "Ru", "Ru", "Ru", "Ru", "Ru", "Ru", "Ru", "Ru", "Ru", "Ru", "Ru", "Ru", "Ru", "Ru", "Ru", "Ru", "Ru", "Ru", "Ru", "Ru", "Ru", "Ru", "Ru", "Ru", "Ru", "Ru", "Ru", "Ru", "Ru", "Ru", "Ru", "Ru", "Ru", "Ru", "Ru", "Ru", "Ru", "Ru", "Ru", "Ru", "Ru", "Ru", "Ru", "Ru", "Ru", "Ru", "Ru", "Br", "Ru", "Ru", "Ru", "Ru", "Ru", "Ru", "Ru", "Ru", "Ru", "Ru", "Ru", "Ru", "Ru", "Ru", "Ru", "Ru", "Ru", "Ru"], "cell": [[4.682946, 5.046903, 0.0], [-4.682946, 5.046903, 0.0], [0.0, -1.429956, 23.09771]], "positions": [[1.959787, 5.58223, 18.0273], [-1.871634, 3.071379, 18.066976], [-0.423913, -0.119877, 19.140855], [0.419249, 2.371727, 19.09651], [1.945969, 4.177075, 20.298021], [-1.944088, 1.653445, 20.293706], [-0.386935, 3.459076, 21.411277], [0.394591, 0.936687, 21.412687], [-2.728635, 2.721207, 22.568296], [2.734681, 5.242634, 22.571156], [-0.388189, 8.48584, 0.588296], [0.396414, 5.962893, 0.588103], [1.954518, 2.701139, 1.745391], [-1.948451, 5.225734, 1.745442], [-0.392547, 7.027718, 2.859946], [-4.28459, 4.50407, 2.860593], [-2.747249, 6.305943, 4.039201], [2.752861, 3.782453, 4.039626], [-0.400203, 5.597888, 5.108692], [0.406276, 8.121053, 5.108638], [-0.43556, 6.278828, 16.76502], [0.400557, 3.800934, 16.76502], [1.961977, 5.575335, 15.509189], [2.672083, 3.056299, 15.49847], [-0.394159, 4.891015, 14.423096], [0.418216, 2.359891, 14.437397], [1.947258, 4.164388, 13.232631], [-1.946859, 1.640248, 13.237337], [-0.389125, 3.454283, 12.128975], [0.391675, 5.980985, 12.139885], [1.952144, 2.700483, 10.966233], [2.734466, 5.22715, 10.957556], [-0.390491, 1.992032, 9.854929], [0.39777, 4.51347, 9.855765], [1.934586, 6.31434, 8.673191], [2.752667, 3.790214, 8.673106], [-0.399005, 5.603654, 7.603683], [0.405048, 3.079991, 7.60211], [1.93572, 4.867485, 6.356314], [-1.929767, 7.38998, 6.356956], [-2.733663, 5.634508, 18.044349], [2.676012, 3.064105, 18.035229], [-0.393327, 4.902282, 19.11133], [0.408482, 7.391668, 19.161223], [-2.731666, 4.177477, 20.276294], [-1.936039, 6.701837, 20.292304], [4.294826, 3.463761, 21.415683], [0.390424, 5.986038, 21.400665], [1.952982, 2.715638, 22.561962], [-1.948602, 5.241258, 22.563783], [-0.388398, 3.440543, 0.588429], [0.394756, 0.916568, 0.587159], [1.953997, 7.748562, 1.745272], [2.733418, 5.224092, 1.744814], [-0.392846, 1.980421, 2.860755], [0.398267, 4.503413, 2.860515], [1.935723, 6.305762, 4.039631], [-1.930378, 3.782779, 4.039871], [-0.400478, 0.550827, 5.108281], [0.406245, 3.074126, 5.108725], [-0.395887, 1.3055, 16.766496], [-4.052307, 3.509002, 16.768467], [-2.732641, 5.628159, 15.490813], [-1.874736, 3.063994, 15.469799], [-0.424663, -0.132817, 14.395537], [0.408165, 7.380006, 14.372385], [-2.730665, 4.164295, 13.255204], [-1.938546, 6.688061, 13.237161], [-0.390394, 8.506318, 12.124205], [0.395755, 0.931496, 12.128334], [-2.729266, 2.706117, 10.959938], [-1.948813, 5.225344, 10.965057], [-0.390422, 7.037361, 9.85514], [-4.287046, 4.514062, 9.856443], [-2.747743, 6.314025, 8.673189], [-1.9292, 3.79155, 8.672745], [-0.399111, 0.556697, 7.602891], [0.404988, 8.12716, 7.601977], [-2.747443, 4.867594, 6.357063], [-1.929971, 2.343249, 6.356874]]}, "relaxed_by_dft_angstrom": {"symbols": ["Ru", "Ru", "Ru", "Ru", "Ru", "Ru", "Ru", "Ru", "Ru", "Ru", "Ru", "Ru", "Ru", "Ru", "Ru", "Ru", "Ru", "Ru", "Ru", "Ru", "Ru", "Ru", "Ru", "Ru", "Ru", "Ru", "Ru", "Ru", "Ru", "Ru", "Ru", "Ru", "Ru", "Ru", "Ru", "Ru", "Ru", "Ru", "Ru", "Ru", "Ru", "Ru", "Ru", "Ru", "Ru", "Ru", "Ru", "Ru", "Ru", "Ru", "Ru", "Ru", "Ru", "Ru", "Ru", "Ru", "Ru", "Ru", "Ru", "Ru", "Ru", "Br", "Ru", "Ru", "Ru", "Ru", "Ru", "Ru", "Ru", "Ru", "Ru", "Ru", "Ru", "Ru", "Ru", "Ru", "Ru", "Ru", "Ru", "Ru"], "cell": [[4.682946, 5.046903, 0.0], [-4.682946, 5.046903, 0.0], [0.0, -1.429956, 23.09771]], "positions": [[1.957048, 5.588702, 18.017072], [-1.866612, 3.068798, 18.07327], [-0.421475, -0.124281, 19.132498], [0.417123, 2.357346, 19.089756], [1.949099, 4.174571, 20.287547], [-1.946723, 1.648274, 20.293281], [-0.390651, 3.457314, 21.410648], [0.391943, 0.935158, 21.414388], [-2.728862, 2.727147, 22.569025], [2.734612, 5.243501, 22.566487], [-0.387906, 8.486458, 0.590409], [0.394891, 5.963148, 0.590614], [1.953387, 2.701285, 1.743215], [-1.948832, 5.227427, 1.745699], [-0.391649, 7.029174, 2.861477], [-4.285058, 4.504688, 2.860191], [-2.747697, 6.301881, 4.037123], [2.750262, 3.781717, 4.038532], [-0.401514, 5.597041, 5.112484], [0.405367, 8.120412, 5.109359], [-0.410792, 6.310965, 16.76719], [0.376751, 3.813924, 16.766616], [1.960099, 5.580963, 15.518074], [2.666825, 3.063516, 15.50644], [-0.393218, 4.887542, 14.413859], [0.417304, 2.348083, 14.445501], [1.950669, 4.161386, 13.242485], [-1.947097, 1.635, 13.236556], [-0.393164, 3.452779, 12.129661], [0.395493, 5.973347, 12.142443], [1.949301, 2.696984, 10.968178], [2.733574, 5.229621, 10.96121], [-0.39359, 1.992206, 9.85165], [0.39725, 4.515703, 9.854864], [1.934268, 6.309858, 8.674755], [2.753236, 3.792056, 8.673796], [-0.400491, 5.603114, 7.602694], [0.403563, 3.078967, 7.602846], [1.935928, 4.866843, 6.357886], [-1.931879, 7.391614, 6.358042], [-2.720417, 5.632196, 18.043047], [2.666809, 3.071493, 18.028502], [-0.392256, 4.897484, 19.121554], [0.399134, 7.383015, 19.174527], [-2.738209, 4.173415, 20.273853], [-1.937801, 6.702603, 20.292912], [4.297323, 3.464068, 21.419802], [0.392291, 5.978451, 21.396854], [1.948921, 2.712601, 22.560253], [-1.948561, 5.247983, 22.564284], [-0.391278, 3.440443, 0.592494], [0.394889, 0.910278, 0.58576], [1.953873, 7.744577, 1.74279], [2.733731, 5.225118, 1.745673], [-0.392095, 1.980472, 2.859646], [0.396736, 4.501926, 2.861439], [1.934501, 6.307259, 4.038795], [-1.929982, 3.783633, 4.041394], [-0.40177, 0.551386, 5.108613], [0.407242, 3.073067, 5.108103], [-0.396729, 1.316825, 16.767623], [-4.014239, 3.521715, 16.769034], [-2.719479, 5.625167, 15.490757], [-1.868324, 3.060547, 15.460564], [-0.42246, -0.134226, 14.404246], [0.401691, 7.37273, 14.359705], [-2.735441, 4.160491, 13.256283], [-1.939023, 6.69034, 13.23632], [-0.388743, 8.506509, 12.119516], [0.393401, 0.930955, 12.125839], [-2.7292, 2.713952, 10.958688], [-1.947819, 5.234341, 10.964145], [-0.389964, 7.039151, 9.853572], [-4.286776, 4.510146, 9.857534], [-2.748967, 6.31427, 8.6749], [-1.930628, 3.791752, 8.672427], [-0.399969, 0.554951, 7.600938], [0.405513, 8.126327, 7.604119], [-2.747771, 4.867604, 6.356602], [-1.932032, 2.344909, 6.352639]]}}, {"cell": "clean Σ7(0001) twist boundary", "k_mesh": [5, 5, 1], "energy_eV": -494812.4085025816, "stress_GPa": [[0.6578, 0.0154, 0.0758], [0.0154, 0.58, 0.4806], [0.0758, 0.4806, -0.583]], "total_site_moment_bohr_magnetons": 0.0, "start_made_by": "relaxation in the learned potential PET-OMat", "start_angstrom": {"symbols": ["Ru", "Ru", "Ru", "Ru", "Ru", "Ru", "Ru", "Ru", "Ru", "Ru", "Ru", "Ru", "Ru", "Ru", "Ru", "Ru", "Ru", "Ru", "Ru", "Ru", "Ru", "Ru", "Ru", "Ru", "Ru", "Ru", "Ru", "Ru", "Ru", "Ru", "Ru", "Ru", "Ru", "Ru", "Ru", "Ru", "Ru", "Ru", "Ru", "Ru", "Ru", "Ru", "Ru", "Ru", "Ru", "Ru", "Ru", "Ru", "Ru", "Ru", "Ru", "Ru", "Ru", "Ru", "Ru", "Ru", "Ru", "Ru", "Ru", "Ru", "Ru", "Ru", "Ru", "Ru", "Ru", "Ru", "Ru", "Ru", "Ru", "Ru", "Ru", "Ru", "Ru", "Ru", "Ru", "Ru", "Ru", "Ru", "Ru", "Ru", "Ru", "Ru", "Ru", "Ru"], "cell": [[6.75925, 2.341473, 0.0], [1.35185, 7.024419, 0.0], [0.225308, 2.809767, 25.827049]], "positions": [[0.902868, 3.211576, 22.634739], [6.273424, 4.771866, 20.570507], [2.272997, 5.568204, 22.641307], [0.995891, 4.755861, 20.528429], [3.634771, 7.895809, 22.659712], [2.262351, 7.191777, 20.583], [4.953037, 10.230827, 22.644286], [3.587868, 9.466134, 20.482817], [4.951775, 5.563034, 22.679891], [3.578474, 4.743721, 20.551294], [6.321469, 7.865378, 22.657082], [4.992962, 7.099325, 20.512741], [7.659033, 10.244788, 22.645814], [6.302421, 9.418321, 20.603267], [0.686711, 0.401295, 1.081702], [7.665914, 11.79725, 24.779835], [2.037118, 2.747386, 1.080806], [0.915997, 4.772589, 24.774962], [3.38613, 5.085299, 1.077103], [2.259016, 7.119687, 24.779676], [4.741876, 7.427949, 1.081066], [3.609691, 9.457248, 24.762253], [4.742724, 2.742212, 1.099537], [3.611227, 4.769961, 24.778631], [6.094287, 5.078427, 1.082655], [4.96678, 7.113478, 24.78574], [7.437415, 7.425723, 1.085965], [6.316775, 9.451075, 24.780367], [2.073836, 7.429092, 5.292091], [7.447708, 8.988986, 3.225661], [2.058842, 2.777042, 5.256673], [0.695641, 1.953935, 3.215358], [3.355308, 5.101786, 5.345286], [2.030174, 4.332796, 3.208727], [4.771797, 7.448068, 5.310386], [3.399852, 6.637977, 3.18046], [4.764372, 2.740607, 5.386003], [3.401707, 1.964692, 3.215275], [6.095573, 5.000514, 5.281654], [4.718445, 4.304192, 3.206577], [7.356886, 7.44464, 5.325313], [6.078654, 6.628881, 3.219114], [1.527866, 5.028132, 16.110754], [6.664718, 7.181141, 18.223745], [4.035603, 4.066397, 16.116173], [2.498455, 3.848061, 18.25843], [7.931295, 10.066205, 16.132493], [6.378504, 9.893301, 18.171444], [3.668701, 6.715937, 16.137154], [2.118374, 6.446765, 18.192878], [6.184978, 5.710265, 16.138042], [4.672639, 5.524188, 18.300774], [3.288831, 9.412189, 16.096887], [0.430285, 2.116533, 18.216664], [5.777623, 8.407314, 16.131516], [4.251338, 8.155354, 18.227038], [1.547048, 5.052375, 11.862162], [6.749485, 7.171768, 13.999498], [4.0543, 4.053639, 11.860983], [2.508498, 3.827598, 13.985798], [7.913766, 10.072383, 11.869683], [6.371462, 9.851587, 13.999765], [3.662779, 6.722991, 11.852136], [2.12053, 6.497933, 13.99763], [6.176185, 5.726581, 11.863688], [4.634583, 5.501326, 14.008517], [1.924368, 2.37216, 11.861516], [0.383234, 2.151433, 13.992624], [5.788143, 8.395804, 11.874574], [4.242523, 8.169536, 14.001038], [1.635983, 5.043784, 7.643166], [6.769664, 7.19568, 9.746989], [4.04586, 4.058929, 7.639888], [2.518893, 3.815795, 9.731402], [7.87046, 10.105978, 7.635613], [5.010824, 2.811502, 9.765272], [3.630803, 6.701983, 7.554616], [2.112703, 6.516207, 9.725546], [6.170389, 5.782035, 7.66414], [4.627182, 5.50647, 9.725727], [1.912656, 2.330351, 7.690208], [0.361871, 2.15711, 9.729363], [5.796156, 8.373907, 7.608014], [4.259148, 8.157594, 9.742872]]}, "relaxed_by_dft_angstrom": {"symbols": ["Ru", "Ru", "Ru", "Ru", "Ru", "Ru", "Ru", "Ru", "Ru", "Ru", "Ru", "Ru", "Ru", "Ru", "Ru", "Ru", "Ru", "Ru", "Ru", "Ru", "Ru", "Ru", "Ru", "Ru", "Ru", "Ru", "Ru", "Ru", "Ru", "Ru", "Ru", "Ru", "Ru", "Ru", "Ru", "Ru", "Ru", "Ru", "Ru", "Ru", "Ru", "Ru", "Ru", "Ru", "Ru", "Ru", "Ru", "Ru", "Ru", "Ru", "Ru", "Ru", "Ru", "Ru", "Ru", "Ru", "Ru", "Ru", "Ru", "Ru", "Ru", "Ru", "Ru", "Ru", "Ru", "Ru", "Ru", "Ru", "Ru", "Ru", "Ru", "Ru", "Ru", "Ru", "Ru", "Ru", "Ru", "Ru", "Ru", "Ru", "Ru", "Ru", "Ru", "Ru"], "cell": [[6.75925, 2.341473, 0.0], [1.35185, 7.024419, 0.0], [0.225308, 2.809767, 25.827049]], "positions": [[0.908792, 3.205476, 22.630252], [6.289533, 4.764894, 20.567296], [2.272858, 5.557547, 22.635755], [0.986373, 4.737231, 20.539075], [3.629604, 7.889319, 22.662644], [2.272736, 7.161603, 20.574546], [4.957556, 10.221301, 22.638516], [3.597254, 9.46409, 20.501941], [4.958827, 5.553173, 22.67764], [3.583399, 4.739599, 20.54551], [6.322589, 7.866634, 22.65319], [4.987436, 7.086538, 20.51908], [7.662405, 10.235023, 22.640287], [6.300674, 9.409823, 20.586335], [0.688528, 0.401273, 1.095444], [7.66629, 11.79822, 24.766783], [2.039298, 2.750667, 1.087625], [0.918363, 4.769259, 24.771678], [3.388663, 5.08893, 1.098839], [2.262864, 7.117142, 24.771539], [4.740085, 7.43395, 1.097937], [3.609862, 9.453592, 24.751876], [4.745325, 2.746498, 1.110454], [3.615456, 4.765013, 24.762643], [6.093595, 5.081548, 1.091955], [4.967098, 7.110065, 24.763826], [7.437149, 7.429977, 1.088748], [6.317033, 9.448626, 24.774463], [2.062757, 7.436791, 5.297872], [7.445714, 8.995305, 3.231039], [2.064392, 2.788939, 5.275507], [0.695929, 1.963811, 3.220875], [3.366294, 5.114991, 5.339251], [2.032436, 4.332841, 3.21257], [4.76922, 7.453279, 5.315918], [3.395908, 6.647746, 3.182224], [4.759841, 2.743291, 5.36512], [3.399234, 1.97564, 3.221279], [6.088373, 5.031912, 5.288662], [4.727035, 4.310366, 3.203161], [7.369325, 7.462649, 5.316503], [6.082201, 6.64078, 3.224191], [1.530126, 5.043136, 16.115482], [6.673588, 7.184978, 18.225622], [4.039669, 4.070057, 16.118487], [2.489797, 3.851593, 18.252466], [7.925754, 10.073951, 16.134712], [6.375124, 9.906801, 18.189666], [3.66809, 6.725406, 16.140739], [2.125283, 6.468551, 18.201953], [6.18271, 5.722132, 16.143165], [4.661313, 5.544233, 18.273199], [3.285354, 9.416169, 16.100107], [0.416734, 2.141605, 18.21412], [5.780229, 8.416187, 16.133762], [4.257736, 8.169572, 18.232619], [1.549224, 5.049625, 11.85374], [6.744457, 7.173854, 14.006943], [4.054473, 4.050647, 11.844917], [2.507241, 3.82872, 14.003605], [7.910844, 10.067573, 11.860994], [6.368734, 9.854477, 14.011397], [3.661501, 6.720672, 11.840802], [2.120823, 6.497823, 14.005657], [6.172593, 5.725614, 11.855891], [4.633011, 5.502563, 14.019895], [1.923936, 2.368489, 11.849815], [0.383732, 2.155296, 13.99988], [5.786143, 8.393932, 11.855855], [4.23963, 8.171379, 14.016644], [1.622238, 5.03875, 7.640122], [6.764555, 7.179211, 9.741753], [4.036976, 4.044691, 7.632622], [2.513121, 3.805672, 9.728886], [7.878681, 10.081303, 7.640669], [5.010843, 2.807336, 9.762901], [3.637635, 6.68282, 7.584277], [2.112224, 6.502581, 9.719521], [6.159208, 5.759993, 7.656279], [4.624528, 5.495915, 9.721134], [1.912095, 2.314523, 7.671173], [0.364678, 2.149043, 9.725783], [5.803502, 8.370088, 7.613211], [4.252063, 8.153317, 9.739669]]}}, {"cell": "Σ7(0001) twist boundary with one Br", "site": "in place of one Ru, with the grains slid, 10 neighbours at 2.51–2.88 Å and the next at 3.58", "energy_from_the_grain_eV": -1.663, "k_mesh": [5, 5, 1], "energy_eV": -491711.8659125487, "stress_GPa": [[-0.9799, 0.0002, 0.0312], [0.0002, -1.0209, -0.2142], [0.0312, -0.2142, -1.9089]], "total_site_moment_bohr_magnetons": 0.0, "start_made_by": "relaxation in the learned potential PET-OMat", "start_angstrom": {"symbols": ["Ru", "Ru", "Ru", "Ru", "Ru", "Ru", "Ru", "Ru", "Ru", "Ru", "Ru", "Ru", "Ru", "Ru", "Ru", "Ru", "Ru", "Ru", "Ru", "Ru", "Ru", "Ru", "Ru", "Ru", "Ru", "Ru", "Ru", "Ru", "Ru", "Ru", "Ru", "Ru", "Ru", "Ru", "Ru", "Ru", "Ru", "Ru", "Ru", "Ru", "Ru", "Ru", "Ru", "Ru", "Ru", "Ru", "Ru", "Ru", "Ru", "Ru", "Ru", "Ru", "Ru", "Ru", "Ru", "Ru", "Ru", "Ru", "Ru", "Ru", "Ru", "Ru", "Ru", "Ru", "Ru", "Ru", "Ru", "Ru", "Ru", "Ru", "Br", "Ru", "Ru", "Ru", "Ru", "Ru", "Ru", "Ru", "Ru", "Ru", "Ru", "Ru", "Ru", "Ru"], "cell": [[6.75925, 2.341473, 0.0], [1.35185, 7.024419, 0.0], [0.225308, 2.809767, 25.827049]], "positions": [[1.359597, 3.227611, 22.652189], [6.763566, 4.81233, 20.611366], [2.683376, 5.546364, 22.633712], [1.303871, 4.80742, 20.488741], [4.035306, 7.911541, 22.68042], [2.697516, 7.091859, 20.549229], [5.403288, 10.209268, 22.656549], [4.05963, 9.497163, 20.549705], [5.378088, 5.555687, 22.643122], [4.018043, 4.724208, 20.56655], [6.729632, 7.893734, 22.640058], [5.325115, 7.090256, 20.554902], [8.113782, 10.235922, 22.643638], [6.830753, 9.428244, 20.547043], [1.109581, 0.409408, 1.088504], [8.093004, 11.809757, 24.765306], [2.468189, 2.752212, 1.081059], [1.33586, 4.77926, 24.758601], [3.819908, 5.097164, 1.110336], [2.695052, 7.11591, 24.765852], [5.166373, 7.432557, 1.092137], [4.03937, 9.460969, 24.771205], [5.163012, 2.750862, 1.094984], [4.043732, 4.769668, 24.756136], [6.522281, 5.086582, 1.094028], [5.389947, 7.114531, 24.760418], [7.871179, 7.434531, 1.074398], [6.749909, 9.455387, 24.771299], [2.382683, 7.465081, 5.338703], [7.858819, 9.018454, 3.203798], [2.53085, 2.80419, 5.347529], [1.134241, 1.97234, 3.201157], [3.833729, 5.124747, 5.302667], [2.48791, 4.304687, 3.20121], [5.174272, 7.351276, 5.333265], [3.8004, 6.677811, 3.199368], [5.128159, 2.743596, 5.291672], [3.799903, 1.957059, 3.207034], [6.534889, 5.096215, 5.306971], [5.175651, 4.312395, 3.210099], [7.882554, 7.447678, 5.166609], [6.509511, 6.641641, 3.203235], [1.13642, 5.059854, 16.114856], [6.371946, 7.156805, 18.21846], [3.629113, 4.066784, 16.145215], [2.101762, 3.780637, 18.229893], [7.469668, 10.047953, 16.139837], [5.862325, 9.869697, 18.274322], [3.220841, 6.732686, 16.137446], [1.659114, 6.50257, 18.275561], [5.760806, 5.733674, 16.146401], [4.232653, 5.589929, 18.186132], [2.866999, 9.390436, 16.14496], [-0.048539, 2.136591, 18.174066], [5.371918, 8.398872, 16.156397], [3.84762, 8.163116, 18.306824], [1.120787, 5.04665, 11.866365], [6.330961, 7.169221, 14.021568], [3.634047, 4.035753, 11.87457], [2.084877, 3.819768, 14.029587], [7.494002, 10.070566, 11.880995], [5.941397, 9.846823, 14.027876], [3.243671, 6.721394, 11.874345], [1.69546, 6.497575, 14.014188], [5.740945, 5.719914, 11.883787], [4.206968, 5.499227, 14.021481], [1.504246, 2.369215, 11.87682], [-0.039956, 2.151588, 14.016916], [5.365293, 8.395075, 11.870767], [3.822189, 8.170064, 14.043239], [1.110575, 5.043261, 7.678117], [6.283533, 7.152524, 9.789931], [3.699414, 3.97252, 7.613606], [2.104071, 3.778702, 9.795533], [7.522319, 10.139036, 7.635579], [4.626318, 2.81186, 9.76429], [3.384412, 6.760129, 7.630696], [1.717702, 6.525622, 9.789385], [5.653088, 5.669608, 7.618845], [4.183505, 5.464643, 9.759859], [1.48153, 2.218773, 7.580834], [-0.045474, 2.17772, 9.758434], [5.265026, 8.485218, 7.617192], [3.815079, 8.171618, 9.762128]]}, "relaxed_by_dft_angstrom": {"symbols": ["Ru", "Ru", "Ru", "Ru", "Ru", "Ru", "Ru", "Ru", "Ru", "Ru", "Ru", "Ru", "Ru", "Ru", "Ru", "Ru", "Ru", "Ru", "Ru", "Ru", "Ru", "Ru", "Ru", "Ru", "Ru", "Ru", "Ru", "Ru", "Ru", "Ru", "Ru", "Ru", "Ru", "Ru", "Ru", "Ru", "Ru", "Ru", "Ru", "Ru", "Ru", "Ru", "Ru", "Ru", "Ru", "Ru", "Ru", "Ru", "Ru", "Ru", "Ru", "Ru", "Ru", "Ru", "Ru", "Ru", "Ru", "Ru", "Ru", "Ru", "Ru", "Ru", "Ru", "Ru", "Ru", "Ru", "Ru", "Ru", "Ru", "Ru", "Br", "Ru", "Ru", "Ru", "Ru", "Ru", "Ru", "Ru", "Ru", "Ru", "Ru", "Ru", "Ru", "Ru"], "cell": [[6.75925, 2.341473, 0.0], [1.35185, 7.024419, 0.0], [0.225308, 2.809767, 25.827049]], "positions": [[1.349654, 3.242406, 22.654807], [6.751386, 4.840111, 20.595088], [2.682007, 5.570728, 22.633767], [1.326849, 4.844856, 20.492713], [4.040351, 7.925789, 22.674361], [2.685656, 7.134093, 20.555269], [5.399201, 10.239238, 22.657523], [4.063501, 9.500955, 20.529216], [5.377535, 5.57859, 22.642326], [4.009731, 4.7574, 20.573173], [6.736151, 7.910824, 22.64012], [5.346698, 7.129491, 20.554263], [8.10914, 10.26441, 22.640534], [6.819541, 9.451342, 20.562023], [1.106886, 0.419926, 1.088748], [8.095593, 11.823719, 24.772528], [2.464743, 2.764526, 1.086429], [1.333063, 4.793986, 24.750738], [3.817177, 5.106825, 1.099572], [2.695396, 7.129221, 24.762889], [5.168689, 7.439265, 1.082614], [4.039291, 9.475343, 24.761019], [5.160097, 2.757473, 1.085562], [4.037957, 4.784997, 24.76457], [6.524418, 5.096989, 1.090638], [5.38929, 7.133044, 24.768091], [7.870505, 7.441836, 1.072032], [6.749152, 9.469769, 24.768626], [2.416049, 7.480206, 5.336447], [7.864564, 9.021315, 3.209904], [2.52084, 2.785861, 5.321555], [1.128963, 1.975112, 3.191089], [3.833593, 5.112048, 5.304873], [2.483099, 4.319649, 3.205377], [5.160559, 7.377728, 5.3175], [3.804117, 6.674684, 3.194835], [5.134676, 2.769407, 5.29805], [3.807127, 1.963262, 3.202591], [6.532667, 5.085275, 5.282952], [5.167365, 4.318548, 3.213057], [7.872891, 7.442349, 5.194999], [6.508749, 6.646119, 3.206874], [1.129951, 5.03163, 16.102919], [6.354332, 7.142401, 18.224245], [3.625494, 4.044942, 16.150317], [2.111413, 3.77483, 18.248633], [7.480221, 10.032018, 16.140483], [5.867793, 9.830411, 18.247033], [3.226309, 6.709019, 16.136448], [1.663716, 6.462714, 18.26303], [5.76428, 5.703083, 16.14853], [4.233533, 5.543341, 18.21702], [2.86617, 9.375839, 16.148747], [-0.029583, 2.092535, 18.197446], [5.369438, 8.37552, 16.159452], [3.84397, 8.145974, 18.27534], [1.117021, 5.036983, 11.863181], [6.334599, 7.155638, 14.023687], [3.629857, 4.024881, 11.884936], [2.085392, 3.803273, 14.0255], [7.499952, 10.064262, 11.884592], [5.942028, 9.833605, 14.021555], [3.252223, 6.711568, 11.87508], [1.697146, 6.485953, 14.02253], [5.743127, 5.708094, 11.888327], [4.208089, 5.484306, 14.018959], [1.500821, 2.357454, 11.877391], [-0.041301, 2.134902, 14.015679], [5.362399, 8.388816, 11.880717], [3.824608, 8.154897, 14.038595], [1.099585, 5.053002, 7.702362], [6.287124, 7.154241, 9.790448], [3.718586, 3.980793, 7.617963], [2.104925, 3.776285, 9.789706], [7.495875, 10.14275, 7.638462], [4.621751, 2.808462, 9.769747], [3.382688, 6.764061, 7.609698], [1.721546, 6.523957, 9.796543], [5.667295, 5.655936, 7.625374], [4.187463, 5.456824, 9.765786], [1.47549, 2.199982, 7.594286], [-0.052147, 2.169746, 9.756569], [5.25354, 8.475058, 7.628249], [3.819527, 8.162545, 9.757203]]}}], "run_times": ["r²SCAN lattice constants in the DFT code (2 atoms): 54 s on 16 vCPUs (Intel Xeon).", "r²SCAN equation of state in the DFT code (2 atoms): 19 s on 16 vCPUs (AMD EPYC).", "vibrations with the learned potential PET-OMat (96 atoms): 56 s on 16 vCPUs (AMD EPYC).", "search for sites, and vibrations, with the learned potential PET-OMat, 4 runs (80 to 96 atoms): 68 to 186 s each on 16 vCPUs (AMD EPYC, Intel Xeon).", "r²SCAN relaxation, 10 runs (80 to 96 atoms): 39 to 633 s each on 16 vCPUs (AMD EPYC, Intel Xeon).", "search for the boundary's structure with the learned potential PET-OMat, 3 runs (80 to 88 atoms): 65 to 67 s each on 16 vCPUs (AMD EPYC)."]}